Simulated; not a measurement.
{"material": "Cu in Ag at 700 K", "family": "solutes at the grain boundaries of a chip's metals", "design": {"metal": "Ag", "solute": "Cu", "kelvin": 700}, "subject": "A solute's segregation to high-angle grain boundaries of a metal", "method": "The DFT code: r²SCAN with PAW at 420 eV and Gaussian smearing of 0.2 eV, extrapolated to none, with spin where the host is Ni, and a starting spin on solutes that may keep one. One solute lies in a cube of 108 atoms, or at one of three high-angle boundaries in a periodic bicrystal of 88 to 100. The learned potential PET-OMat (or PET-MAD, for O and F in Ni) picks up to four sites at each, and DFT relaxes them. The boundaries' widths, the harmonic vibrations and the thermal expansion come from such a potential. White and Coghlan's isotherm combines the sites. Each energy is corrected, from DFT's stress, for the strain that the cell would release if the grain could swell or the boundary widen. The boundary's stiffness is the potential's.", "check_against_measurements": {"summary": "Fourteen pairs, eleven in Cu or Ni and one each in Al, Pt and Nb, were compared with tracer diffusion, Auger spectra, microanalysis and boundary energies (among them Divinski and co-workers' on Ag, Bi, Ge and Ni in Cu), whose methods can differ by 0.3 eV, and by 0.9 for Fe in Cu. The change between two solutes, which was tested only in Cu and Ni, was 0.28 eV off, against 0.46 for predicting no change (in Cu alone, 0.27 against 0.34), with 17 of 18 large changes in the right direction, and our values were on average 0.2 eV too strong, and up to 0.5, or 0.7 for Co in Nb, a metal that isn't offered because one of our boundaries in it is unsound. The measured values were about 0.6 of ours, so the error grows with the strength, and none stronger than −1.1 eV was checked outside Fe. In Fe, which isn't offered, ten pairs did worse than predicting no change (0.55 against 0.35). Six more pairs, whose measurements are probably only bounds, came out 0.2 to 0.7 eV stronger than those, and nothing checks a solute in Ag, the deepest site or the added volume. The clean boundaries' energies, which the reports print, failed a check against hot metals (0.92 J/m² in Cu, against 0.63).", "properties": {"free energy of segregation to the boundaries": {"bar": "missed, with an error in a change of 0.28 eV on the fourteen pairs that we picked after seeing the measurements and before calculating, which is just at the bar and beats the 0.46 of predicting no change, and of 0.47 eV, with 12 of 18 large changes in the right direction, under the rules as first written, where predicting no change gives 0.39", "least_change_taken_as_resolved": "0.55 eV"}}, "failed": {"a clean boundary's energy": "an error in a change of 0.60 in the logarithm, against a bar of 0.30 and 0.50 for predicting no change"}}, "limits": "Three ordered boundaries stand for a polycrystal's. The sites fill independently, so solutes neither attract nor repel one another, beyond their own images 7 to 10 Å away. Whether the solute would dissolve or precipitate isn't tested. A site is set aside if the boundary rebuilds around it and stays so without the solute. In the small cell one grain can slide about 1 Å towards a solute. Such sites are kept, and their number is rough. A solute with no preference comes out near −0.05 eV, since the sites that are counted can make several monolayers. A solute with spin starts from one state in each cell, and no lower one is sought. In test cells of non-magnetic metals, of which only Cu's had a grain boundary, other starts lowered none by more than 0.13 eV, except Co in Au (0.7 eV).", "values": [{"property": "volume that one dissolved atom adds", "value": -5.383, "unit": "Å³"}, {"property": "free energy of segregation to the boundaries", "value": -0.196, "unit": "eV"}, {"property": "segregation energy at the deepest site that was calculated", "value": -0.31, "unit": "eV"}], "free_energy_of_segregation_eV_by_kelvin": {"400": -0.175, "500": -0.177, "600": -0.185, "700": -0.196, "800": -0.211, "900": -0.227}, "report": "Ag is fcc here, with a = 4.105 Å and a bulk modulus of 102 GPa.\nIn the grain, Cu (in place of one Ag, 12 neighbours at 2.86 Å and the next at 4.11) changes the volume by -5.38 Å³, or -31% of one Ag atom's. The learned potential PET-OMat relaxed that cell, and r²SCAN's forces on it were too small to ask for a further step.\nThe energy to move one Cu from the grain to each site, without vibrations, so that a negative one attracts it. The learned potential PET-OMat picked and first relaxed these sites, and r²SCAN in the DFT code relaxed them further wherever its forces asked for that. A site's number names a place in that clean boundary, and is the same for every solute in this metal. Its count can take in other sites that are nearly alike.\n  Σ5(210) tilt, clean 0.58 J/m² at 0 K:\n    -0.31 eV, counted as 5.3 sites/nm² (interstitial, 11 neighbours at 2.51–3.37 Å and the next at 4.12)\n    -0.24 eV, counted as 10.6 sites/nm² (in place of one Ag, 0.3 Å from site 1, with like sites only 2.62 Å apart, 9 neighbours at 2.52–2.81 Å and the next at 3.62)\n    -0.03 eV, counted as 21.2 sites/nm² (in place of one Ag, 0.0 Å from site 6, 12 neighbours at 2.67–3.02 Å and the next at 4.03)\n  Σ9(221) tilt, clean 0.45 J/m² at 0 K:\n    -0.12 eV, counted as 7.9 sites/nm² (in place of one Ag, 0.1 Å from site 1, with like sites only 2.90 Å apart, 10 neighbours at 2.61–2.89 Å and the next at 3.99)\n    -0.04 eV, counted as 7.9 sites/nm² (in place of one Ag, 0.2 Å from site 2, with like sites only 2.90 Å apart, 10 neighbours at 2.64–2.87 Å and the next at 3.85)\n    -0.01 eV, counted as 11.9 sites/nm² (in place of one Ag, 0.0 Å from site 8, with like sites only 2.90 Å apart, 12 neighbours at 2.76–2.88 Å and the next at 4.04)\n    +0.06 eV, counted as 7.9 sites/nm² (interstitial, with like sites only 2.89 Å apart, 8 neighbours at 2.45–2.63 Å and the next at 3.57)\n  Σ5(100) twist, clean 0.47 J/m² at 0 K:\n    -0.07 eV, counted as 19.0 sites/nm² (in place of one Ag, 0.3 Å from site 1, with like sites only 2.71 Å apart, 9 neighbours at 2.60–2.81 Å and the next at 3.35)\n    -0.05 eV, counted as 4.7 sites/nm² (in place of one Ag, 0.0 Å from site 4, 12 neighbours at 2.81–2.90 Å and the next at 4.06)\n    -0.00 eV, counted as 19.0 sites/nm² (in place of one Ag, 0.0 Å from site 3, with like sites only 2.85 Å apart, 12 neighbours at 2.77–3.03 Å and the next at 4.08)\n    +0.06 eV, counted as 9.5 sites/nm² (interstitial, 10 neighbours at 2.49–3.37 Å and the next at 4.04)\nTo the three boundaries together, at 700 K and a quarter of a monolayer, the free energy of segregation is -0.20 eV. It would be -0.20 without the vibrations and thermal expansion, which are the learned potential's, on the structures that it relaxed.", "cells": [{"cell": "clean grain", "dft_version": "0.2.0", "k_mesh": [6, 6, 6], "energy_eV": -821225.5032094361, "stress_GPa": [[0.0319, -0.0, 0.0], [-0.0, 0.0319, -0.0], [0.0, -0.0, 0.0319]], "total_site_moment_bohr_magnetons": 0.0, "start_made_by": "the ideal lattice", "start_angstrom": {"symbols": ["Ag", "Ag", "Ag", "Ag", "Ag", "Ag", "Ag", "Ag", "Ag", "Ag", "Ag", "Ag", "Ag", "Ag", "Ag", "Ag", "Ag", "Ag", "Ag", "Ag", "Ag", "Ag", "Ag", "Ag", "Ag", "Ag", "Ag", "Ag", "Ag", "Ag", "Ag", "Ag", "Ag", "Ag", "Ag", "Ag", "Ag", "Ag", "Ag", "Ag", "Ag", "Ag", "Ag", "Ag", "Ag", "Ag", "Ag", "Ag", "Ag", "Ag", "Ag", "Ag", "Ag", "Ag", "Ag", "Ag", "Ag", "Ag", "Ag", "Ag", "Ag", "Ag", "Ag", "Ag", "Ag", "Ag", "Ag", "Ag", "Ag", "Ag", "Ag", "Ag", "Ag", "Ag", "Ag", "Ag", "Ag", "Ag", "Ag", "Ag", "Ag", "Ag", "Ag", "Ag", "Ag", "Ag", "Ag", "Ag", "Ag", "Ag", "Ag", "Ag", "Ag", "Ag", "Ag", "Ag", "Ag", "Ag", "Ag", "Ag", "Ag", "Ag", "Ag", "Ag", "Ag", "Ag", "Ag", "Ag"], "cell": [[12.3144, 0.0, 0.0], [0.0, 12.3144, 0.0], [0.0, 0.0, 12.3144]], "positions": [[0.0, 0.0, 0.0], [0.0, 2.0524, 2.0524], [2.0524, 0.0, 2.0524], [2.0524, 2.0524, 0.0], [0.0, 0.0, 4.1048], [0.0, 2.0524, 6.1572], [2.0524, 0.0, 6.1572], [2.0524, 2.0524, 4.1048], [0.0, 0.0, 8.2096], [0.0, 2.0524, 10.262], [2.0524, 0.0, 10.262], [2.0524, 2.0524, 8.2096], [0.0, 4.1048, 0.0], [0.0, 6.1572, 2.0524], [2.0524, 4.1048, 2.0524], [2.0524, 6.1572, 0.0], [0.0, 4.1048, 4.1048], [0.0, 6.1572, 6.1572], [2.0524, 4.1048, 6.1572], [2.0524, 6.1572, 4.1048], [0.0, 4.1048, 8.2096], [0.0, 6.1572, 10.262], [2.0524, 4.1048, 10.262], [2.0524, 6.1572, 8.2096], [0.0, 8.2096, 0.0], [0.0, 10.262, 2.0524], [2.0524, 8.2096, 2.0524], [2.0524, 10.262, 0.0], [0.0, 8.2096, 4.1048], [0.0, 10.262, 6.1572], [2.0524, 8.2096, 6.1572], [2.0524, 10.262, 4.1048], [0.0, 8.2096, 8.2096], [0.0, 10.262, 10.262], [2.0524, 8.2096, 10.262], [2.0524, 10.262, 8.2096], [4.1048, 0.0, 0.0], [4.1048, 2.0524, 2.0524], [6.1572, 0.0, 2.0524], [6.1572, 2.0524, 0.0], [4.1048, 0.0, 4.1048], [4.1048, 2.0524, 6.1572], [6.1572, 0.0, 6.1572], [6.1572, 2.0524, 4.1048], [4.1048, 0.0, 8.2096], [4.1048, 2.0524, 10.262], [6.1572, 0.0, 10.262], [6.1572, 2.0524, 8.2096], [4.1048, 4.1048, 0.0], [4.1048, 6.1572, 2.0524], [6.1572, 4.1048, 2.0524], [6.1572, 6.1572, 0.0], [4.1048, 4.1048, 4.1048], [4.1048, 6.1572, 6.1572], [6.1572, 4.1048, 6.1572], [6.1572, 6.1572, 4.1048], [4.1048, 4.1048, 8.2096], [4.1048, 6.1572, 10.262], [6.1572, 4.1048, 10.262], [6.1572, 6.1572, 8.2096], [4.1048, 8.2096, 0.0], [4.1048, 10.262, 2.0524], [6.1572, 8.2096, 2.0524], [6.1572, 10.262, 0.0], [4.1048, 8.2096, 4.1048], [4.1048, 10.262, 6.1572], [6.1572, 8.2096, 6.1572], [6.1572, 10.262, 4.1048], [4.1048, 8.2096, 8.2096], [4.1048, 10.262, 10.262], [6.1572, 8.2096, 10.262], [6.1572, 10.262, 8.2096], [8.2096, 0.0, 0.0], [8.2096, 2.0524, 2.0524], [10.262, 0.0, 2.0524], [10.262, 2.0524, 0.0], [8.2096, 0.0, 4.1048], [8.2096, 2.0524, 6.1572], [10.262, 0.0, 6.1572], [10.262, 2.0524, 4.1048], [8.2096, 0.0, 8.2096], [8.2096, 2.0524, 10.262], [10.262, 0.0, 10.262], [10.262, 2.0524, 8.2096], [8.2096, 4.1048, 0.0], [8.2096, 6.1572, 2.0524], [10.262, 4.1048, 2.0524], [10.262, 6.1572, 0.0], [8.2096, 4.1048, 4.1048], [8.2096, 6.1572, 6.1572], [10.262, 4.1048, 6.1572], [10.262, 6.1572, 4.1048], [8.2096, 4.1048, 8.2096], [8.2096, 6.1572, 10.262], [10.262, 4.1048, 10.262], [10.262, 6.1572, 8.2096], [8.2096, 8.2096, 0.0], [8.2096, 10.262, 2.0524], [10.262, 8.2096, 2.0524], [10.262, 10.262, 0.0], [8.2096, 8.2096, 4.1048], [8.2096, 10.262, 6.1572], [10.262, 8.2096, 6.1572], [10.262, 10.262, 4.1048], [8.2096, 8.2096, 8.2096], [8.2096, 10.262, 10.262], [10.262, 8.2096, 10.262], [10.262, 10.262, 8.2096]]}, "relaxed_by_dft_angstrom": {"symbols": ["Ag", "Ag", "Ag", "Ag", "Ag", "Ag", "Ag", "Ag", "Ag", "Ag", "Ag", "Ag", "Ag", "Ag", "Ag", "Ag", "Ag", "Ag", "Ag", "Ag", "Ag", "Ag", "Ag", "Ag", "Ag", "Ag", "Ag", "Ag", "Ag", "Ag", "Ag", "Ag", "Ag", "Ag", "Ag", "Ag", "Ag", "Ag", "Ag", "Ag", "Ag", "Ag", "Ag", "Ag", "Ag", "Ag", "Ag", "Ag", "Ag", "Ag", "Ag", "Ag", "Ag", "Ag", "Ag", "Ag", "Ag", "Ag", "Ag", "Ag", "Ag", "Ag", "Ag", "Ag", "Ag", "Ag", "Ag", "Ag", "Ag", "Ag", "Ag", "Ag", "Ag", "Ag", "Ag", "Ag", "Ag", "Ag", "Ag", "Ag", "Ag", "Ag", "Ag", "Ag", "Ag", "Ag", "Ag", "Ag", "Ag", "Ag", "Ag", "Ag", "Ag", "Ag", "Ag", "Ag", "Ag", "Ag", "Ag", "Ag", "Ag", "Ag", "Ag", "Ag", "Ag", "Ag", "Ag", "Ag"], "cell": [[12.3144, 0.0, 0.0], [0.0, 12.3144, 0.0], [0.0, 0.0, 12.3144]], "positions": [[0.0, 0.0, 0.0], [0.0, 2.0524, 2.0524], [2.0524, 0.0, 2.0524], [2.0524, 2.0524, 0.0], [0.0, 0.0, 4.1048], [0.0, 2.0524, 6.1572], [2.0524, 0.0, 6.1572], [2.0524, 2.0524, 4.1048], [0.0, 0.0, 8.2096], [0.0, 2.0524, 10.262], [2.0524, 0.0, 10.262], [2.0524, 2.0524, 8.2096], [0.0, 4.1048, 0.0], [0.0, 6.1572, 2.0524], [2.0524, 4.1048, 2.0524], [2.0524, 6.1572, 0.0], [0.0, 4.1048, 4.1048], [0.0, 6.1572, 6.1572], [2.0524, 4.1048, 6.1572], [2.0524, 6.1572, 4.1048], [0.0, 4.1048, 8.2096], [0.0, 6.1572, 10.262], [2.0524, 4.1048, 10.262], [2.0524, 6.1572, 8.2096], [0.0, 8.2096, 0.0], [0.0, 10.262, 2.0524], [2.0524, 8.2096, 2.0524], [2.0524, 10.262, 0.0], [0.0, 8.2096, 4.1048], [0.0, 10.262, 6.1572], [2.0524, 8.2096, 6.1572], [2.0524, 10.262, 4.1048], [0.0, 8.2096, 8.2096], [0.0, 10.262, 10.262], [2.0524, 8.2096, 10.262], [2.0524, 10.262, 8.2096], [4.1048, 0.0, 0.0], [4.1048, 2.0524, 2.0524], [6.1572, 0.0, 2.0524], [6.1572, 2.0524, 0.0], [4.1048, 0.0, 4.1048], [4.1048, 2.0524, 6.1572], [6.1572, 0.0, 6.1572], [6.1572, 2.0524, 4.1048], [4.1048, 0.0, 8.2096], [4.1048, 2.0524, 10.262], [6.1572, 0.0, 10.262], [6.1572, 2.0524, 8.2096], [4.1048, 4.1048, 0.0], [4.1048, 6.1572, 2.0524], [6.1572, 4.1048, 2.0524], [6.1572, 6.1572, 0.0], [4.1048, 4.1048, 4.1048], [4.1048, 6.1572, 6.1572], [6.1572, 4.1048, 6.1572], [6.1572, 6.1572, 4.1048], [4.1048, 4.1048, 8.2096], [4.1048, 6.1572, 10.262], [6.1572, 4.1048, 10.262], [6.1572, 6.1572, 8.2096], [4.1048, 8.2096, 0.0], [4.1048, 10.262, 2.0524], [6.1572, 8.2096, 2.0524], [6.1572, 10.262, 0.0], [4.1048, 8.2096, 4.1048], [4.1048, 10.262, 6.1572], [6.1572, 8.2096, 6.1572], [6.1572, 10.262, 4.1048], [4.1048, 8.2096, 8.2096], [4.1048, 10.262, 10.262], [6.1572, 8.2096, 10.262], [6.1572, 10.262, 8.2096], [8.2096, 0.0, 0.0], [8.2096, 2.0524, 2.0524], [10.262, 0.0, 2.0524], [10.262, 2.0524, 0.0], [8.2096, 0.0, 4.1048], [8.2096, 2.0524, 6.1572], [10.262, 0.0, 6.1572], [10.262, 2.0524, 4.1048], [8.2096, 0.0, 8.2096], [8.2096, 2.0524, 10.262], [10.262, 0.0, 10.262], [10.262, 2.0524, 8.2096], [8.2096, 4.1048, 0.0], [8.2096, 6.1572, 2.0524], [10.262, 4.1048, 2.0524], [10.262, 6.1572, 0.0], [8.2096, 4.1048, 4.1048], [8.2096, 6.1572, 6.1572], [10.262, 4.1048, 6.1572], [10.262, 6.1572, 4.1048], [8.2096, 4.1048, 8.2096], [8.2096, 6.1572, 10.262], [10.262, 4.1048, 10.262], [10.262, 6.1572, 8.2096], [8.2096, 8.2096, 0.0], [8.2096, 10.262, 2.0524], [10.262, 8.2096, 2.0524], [10.262, 10.262, 0.0], [8.2096, 8.2096, 4.1048], [8.2096, 10.262, 6.1572], [10.262, 8.2096, 6.1572], [10.262, 10.262, 4.1048], [8.2096, 8.2096, 8.2096], [8.2096, 10.262, 10.262], [10.262, 8.2096, 10.262], [10.262, 10.262, 8.2096]]}}, {"cell": "grain with one Cu", "site": "in place of one Ag, 12 neighbours at 2.86 Å and the next at 4.11", "energy_from_the_grain_eV": 0.0, "k_mesh": [6, 6, 6], "energy_eV": -820252.375045415, "stress_GPa": [[0.3265, -0.0, 0.0], [-0.0, 0.3265, -0.0], [0.0, -0.0, 0.3265]], "total_site_moment_bohr_magnetons": 0.0, "start_made_by": "relaxation in the learned potential PET-OMat", "start_angstrom": {"symbols": ["Cu", "Ag", "Ag", "Ag", "Ag", "Ag", "Ag", "Ag", "Ag", "Ag", "Ag", "Ag", "Ag", "Ag", "Ag", "Ag", "Ag", "Ag", "Ag", "Ag", "Ag", "Ag", "Ag", "Ag", "Ag", "Ag", "Ag", "Ag", "Ag", "Ag", "Ag", "Ag", "Ag", "Ag", "Ag", "Ag", "Ag", "Ag", "Ag", "Ag", "Ag", "Ag", "Ag", "Ag", "Ag", "Ag", "Ag", "Ag", "Ag", "Ag", "Ag", "Ag", "Ag", "Ag", "Ag", "Ag", "Ag", "Ag", "Ag", "Ag", "Ag", "Ag", "Ag", "Ag", "Ag", "Ag", "Ag", "Ag", "Ag", "Ag", "Ag", "Ag", "Ag", "Ag", "Ag", "Ag", "Ag", "Ag", "Ag", "Ag", "Ag", "Ag", "Ag", "Ag", "Ag", "Ag", "Ag", "Ag", "Ag", "Ag", "Ag", "Ag", "Ag", "Ag", "Ag", "Ag", "Ag", "Ag", "Ag", "Ag", "Ag", "Ag", "Ag", "Ag", "Ag", "Ag", "Ag", "Ag"], "cell": [[12.3144, 0.0, 0.0], [0.0, 12.3144, 0.0], [0.0, 0.0, 12.3144]], "positions": [[0.001142, 0.002503, 0.005775], [0.001142, 2.022512, 2.025784], [2.021151, 0.002503, 2.025784], [2.021151, 2.022512, 0.005775], [0.001142, 0.002503, 4.11486], [0.001142, 2.055443, 6.162975], [2.054082, 0.002503, 6.162975], [2.048453, 2.049814, 4.102081], [0.001142, 0.002503, 8.21109], [0.001142, 2.022512, 10.300166], [2.021151, 0.002503, 10.300166], [2.048453, 2.049814, 8.223869], [0.001142, 4.111588, 0.005775], [0.001142, 6.159703, 2.058715], [2.048453, 4.09881, 2.053086], [2.054082, 6.159703, 0.005775], [0.001142, 4.098555, 4.101827], [0.001142, 6.159703, 6.162975], [2.051063, 4.10463, 6.162975], [2.051063, 6.159703, 4.107901], [0.001142, 4.098555, 8.224123], [0.001142, 6.159703, 10.267235], [2.048453, 4.09881, 10.272864], [2.051063, 6.159703, 8.218049], [0.001142, 8.207818, 0.005775], [0.001142, 10.296894, 2.025784], [2.048453, 8.220597, 2.053086], [2.021151, 10.296894, 0.005775], [0.001142, 8.220851, 4.101827], [0.001142, 10.263963, 6.162975], [2.051063, 8.214777, 6.162975], [2.048453, 10.269592, 4.102081], [0.001142, 8.220851, 8.224123], [0.001142, 10.296894, 10.300166], [2.048453, 8.220597, 10.272864], [2.048453, 10.269592, 8.223869], [4.110226, 0.002503, 0.005775], [4.097448, 2.049814, 2.053086], [6.158342, 0.002503, 2.058715], [6.158342, 2.055443, 0.005775], [4.097193, 0.002503, 4.101827], [4.103268, 2.052424, 6.162975], [6.158342, 0.002503, 6.162975], [6.158342, 2.052424, 4.107901], [4.097193, 0.002503, 8.224123], [4.097448, 2.049814, 10.272864], [6.158342, 0.002503, 10.267235], [6.158342, 2.052424, 8.218049], [4.097193, 4.098555, 0.005775], [4.103268, 6.159703, 2.055696], [6.158342, 4.10463, 2.055696], [6.158342, 6.159703, 0.005775], [4.103374, 4.104735, 4.108007], [4.104092, 6.159703, 6.162975], [6.158342, 4.105454, 6.162975], [6.158342, 6.159703, 4.108726], [4.103374, 4.104735, 8.217943], [4.103268, 6.159703, 10.270254], [6.158342, 4.10463, 10.270254], [6.158342, 6.159703, 8.217224], [4.097193, 8.220851, 0.005775], [4.097448, 10.269592, 2.053086], [6.158342, 8.214777, 2.055696], [6.158342, 10.263963, 0.005775], [4.103374, 8.214671, 4.108007], [4.103268, 10.266982, 6.162975], [6.158342, 8.213952, 6.162975], [6.158342, 10.266982, 4.107901], [4.103374, 8.214671, 8.217943], [4.097448, 10.269592, 10.272864], [6.158342, 8.214777, 10.270254], [6.158342, 10.266982, 8.218049], [8.206457, 0.002503, 0.005775], [8.219235, 2.049814, 2.053086], [10.295532, 0.002503, 2.025784], [10.295532, 2.022512, 0.005775], [8.21949, 0.002503, 4.101827], [8.213415, 2.052424, 6.162975], [10.262601, 0.002503, 6.162975], [10.26823, 2.049814, 4.102081], [8.21949, 0.002503, 8.224123], [8.219235, 2.049814, 10.272864], [10.295532, 0.002503, 10.300166], [10.26823, 2.049814, 8.223869], [8.21949, 4.098555, 0.005775], [8.213415, 6.159703, 2.055696], [10.26823, 4.09881, 2.053086], [10.262601, 6.159703, 0.005775], [8.213309, 4.104735, 4.108007], [8.212591, 6.159703, 6.162975], [10.26562, 4.10463, 6.162975], [10.26562, 6.159703, 4.107901], [8.213309, 4.104735, 8.217943], [8.213415, 6.159703, 10.270254], [10.26823, 4.09881, 10.272864], [10.26562, 6.159703, 8.218049], [8.21949, 8.220851, 0.005775], [8.219235, 10.269592, 2.053086], [10.26823, 8.220597, 2.053086], [10.295532, 10.296894, 0.005775], [8.213309, 8.214671, 4.108007], [8.213415, 10.266982, 6.162975], [10.26562, 8.214777, 6.162975], [10.26823, 10.269592, 4.102081], [8.213309, 8.214671, 8.217943], [8.219235, 10.269592, 10.272864], [10.26823, 8.220597, 10.272864], [10.26823, 10.269592, 8.223869]]}, "relaxed_by_dft_angstrom": {"symbols": ["Cu", "Ag", "Ag", "Ag", "Ag", "Ag", "Ag", "Ag", "Ag", "Ag", "Ag", "Ag", "Ag", "Ag", "Ag", "Ag", "Ag", "Ag", "Ag", "Ag", "Ag", "Ag", "Ag", "Ag", "Ag", "Ag", "Ag", "Ag", "Ag", "Ag", "Ag", "Ag", "Ag", "Ag", "Ag", "Ag", "Ag", "Ag", "Ag", "Ag", "Ag", "Ag", "Ag", "Ag", "Ag", "Ag", "Ag", "Ag", "Ag", "Ag", "Ag", "Ag", "Ag", "Ag", "Ag", "Ag", "Ag", "Ag", "Ag", "Ag", "Ag", "Ag", "Ag", "Ag", "Ag", "Ag", "Ag", "Ag", "Ag", "Ag", "Ag", "Ag", "Ag", "Ag", "Ag", "Ag", "Ag", "Ag", "Ag", "Ag", "Ag", "Ag", "Ag", "Ag", "Ag", "Ag", "Ag", "Ag", "Ag", "Ag", "Ag", "Ag", "Ag", "Ag", "Ag", "Ag", "Ag", "Ag", "Ag", "Ag", "Ag", "Ag", "Ag", "Ag", "Ag", "Ag", "Ag", "Ag"], "cell": [[12.3144, 0.0, 0.0], [0.0, 12.3144, 0.0], [0.0, 0.0, 12.3144]], "positions": [[0.001142, 0.002503, 0.005775], [0.001142, 2.022512, 2.025784], [2.021151, 0.002503, 2.025784], [2.021151, 2.022512, 0.005775], [0.001142, 0.002503, 4.11486], [0.001142, 2.055443, 6.162975], [2.054082, 0.002503, 6.162975], [2.048453, 2.049814, 4.102081], [0.001142, 0.002503, 8.21109], [0.001142, 2.022512, 10.300166], [2.021151, 0.002503, 10.300166], [2.048453, 2.049814, 8.223869], [0.001142, 4.111588, 0.005775], [0.001142, 6.159703, 2.058715], [2.048453, 4.098809, 2.053086], [2.054082, 6.159703, 0.005775], [0.001142, 4.098555, 4.101827], [0.001142, 6.159703, 6.162975], [2.051063, 4.104629, 6.162975], [2.051063, 6.159703, 4.107901], [0.001142, 4.098555, 8.224123], [0.001142, 6.159703, 10.267235], [2.048453, 4.098809, 10.272864], [2.051063, 6.159703, 8.218049], [0.001142, 8.207818, 0.005775], [0.001142, 10.296894, 2.025784], [2.048453, 8.220597, 2.053086], [2.021151, 10.296894, 0.005775], [0.001142, 8.220851, 4.101827], [0.001142, 10.263963, 6.162975], [2.051063, 8.214777, 6.162975], [2.048453, 10.269592, 4.102081], [0.001142, 8.220851, 8.224123], [0.001142, 10.296894, 10.300166], [2.048453, 8.220597, 10.272864], [2.048453, 10.269592, 8.223869], [4.110227, 0.002503, 0.005775], [4.097448, 2.049814, 2.053086], [6.158342, 0.002503, 2.058715], [6.158342, 2.055443, 0.005775], [4.097193, 0.002503, 4.101827], [4.103268, 2.052424, 6.162975], [6.158342, 0.002503, 6.162975], [6.158342, 2.052424, 4.107901], [4.097193, 0.002503, 8.224123], [4.097448, 2.049814, 10.272864], [6.158342, 0.002503, 10.267235], [6.158342, 2.052424, 8.218049], [4.097193, 4.098555, 0.005775], [4.103268, 6.159703, 2.055696], [6.158342, 4.104629, 2.055696], [6.158342, 6.159703, 0.005775], [4.103374, 4.104735, 4.108007], [4.104092, 6.159703, 6.162975], [6.158342, 4.105454, 6.162975], [6.158342, 6.159703, 4.108726], [4.103374, 4.104735, 8.217943], [4.103268, 6.159703, 10.270254], [6.158342, 4.104629, 10.270254], [6.158342, 6.159703, 8.217224], [4.097193, 8.220851, 0.005775], [4.097448, 10.269592, 2.053086], [6.158342, 8.214777, 2.055696], [6.158342, 10.263963, 0.005775], [4.103374, 8.214671, 4.108007], [4.103268, 10.266982, 6.162975], [6.158342, 8.213952, 6.162975], [6.158342, 10.266982, 4.107901], [4.103374, 8.214671, 8.217943], [4.097448, 10.269592, 10.272864], [6.158342, 8.214777, 10.270254], [6.158342, 10.266982, 8.218049], [8.206457, 0.002503, 0.005775], [8.219235, 2.049814, 2.053086], [10.295532, 0.002503, 2.025784], [10.295532, 2.022512, 0.005775], [8.21949, 0.002503, 4.101827], [8.213415, 2.052424, 6.162975], [10.262601, 0.002503, 6.162975], [10.26823, 2.049814, 4.102081], [8.21949, 0.002503, 8.224123], [8.219235, 2.049814, 10.272864], [10.295532, 0.002503, 10.300166], [10.26823, 2.049814, 8.223869], [8.21949, 4.098555, 0.005775], [8.213415, 6.159703, 2.055696], [10.26823, 4.098809, 2.053086], [10.262601, 6.159703, 0.005775], [8.21331, 4.104735, 4.108007], [8.212591, 6.159703, 6.162975], [10.26562, 4.104629, 6.162975], [10.26562, 6.159703, 4.107901], [8.21331, 4.104735, 8.217943], [8.213415, 6.159703, 10.270254], [10.26823, 4.098809, 10.272864], [10.26562, 6.159703, 8.218049], [8.21949, 8.220851, 0.005775], [8.219235, 10.269592, 2.053086], [10.26823, 8.220597, 2.053086], [10.295532, 10.296894, 0.005775], [8.21331, 8.214671, 4.108007], [8.213415, 10.266982, 6.162975], [10.26562, 8.214777, 6.162975], [10.26823, 10.269592, 4.102081], [8.21331, 8.214671, 8.217943], [8.219235, 10.269592, 10.272864], [10.26823, 8.220597, 10.272864], [10.26823, 10.269592, 8.223869]]}}, {"cell": "clean Σ5(210) tilt boundary", "dft_version": "0.2.0", "k_mesh": [4, 4, 2], "energy_eV": -669141.2362920506, "stress_GPa": [[1.3057, 0.0132, -0.051], [0.0132, 1.2014, -0.0034], [-0.051, -0.0034, -0.1308]], "total_site_moment_bohr_magnetons": 0.0, "start_made_by": "relaxation in the learned potential PET-OMat", "start_angstrom": {"symbols": ["Ag", "Ag", "Ag", "Ag", "Ag", "Ag", "Ag", "Ag", "Ag", "Ag", "Ag", "Ag", "Ag", "Ag", "Ag", "Ag", "Ag", "Ag", "Ag", "Ag", "Ag", "Ag", "Ag", "Ag", "Ag", "Ag", "Ag", "Ag", "Ag", "Ag", "Ag", "Ag", "Ag", "Ag", "Ag", "Ag", "Ag", "Ag", "Ag", "Ag", "Ag", "Ag", "Ag", "Ag", "Ag", "Ag", "Ag", "Ag", "Ag", "Ag", "Ag", "Ag", "Ag", "Ag", "Ag", "Ag", "Ag", "Ag", "Ag", "Ag", "Ag", "Ag", "Ag", "Ag", "Ag", "Ag", "Ag", "Ag", "Ag", "Ag", "Ag", "Ag", "Ag", "Ag", "Ag", "Ag", "Ag", "Ag", "Ag", "Ag", "Ag", "Ag", "Ag", "Ag", "Ag", "Ag", "Ag", "Ag"], "cell": [[8.2096, 0.0, 0.0], [0.0, 9.178612, 0.0], [-2.086607, -0.99435, 21.018016]], "positions": [[4.089024, 8.256293, 16.627989], [6.142003, 0.903099, 17.234686], [4.088238, 2.681106, 18.264628], [4.086568, -0.025591, 19.234458], [6.138613, 1.785437, 20.091038], [6.138216, -0.969937, 21.029287], [2.067226, 1.858345, 0.949521], [4.119271, 3.669373, 1.806101], [4.117601, 0.962676, 2.775931], [2.063837, 2.740683, 3.805873], [2.064415, -0.023205, 4.41257], [4.09485, 1.889257, 15.314004], [6.152598, 3.696164, 14.006377], [2.047159, 0.931087, 13.394127], [4.10083, 2.707846, 12.372194], [4.102263, 0.012988, 11.399989], [2.05052, 1.821891, 10.520279], [4.103576, 3.630794, 9.64057], [4.10501, 0.935936, 8.668365], [6.158681, 2.712695, 7.646432], [2.053241, -0.052382, 7.034182], [4.11099, 1.754525, 5.726555], [6.141424, 3.666987, 16.627989], [-0.015197, 5.492405, 17.234686], [6.140638, 7.270412, 18.264628], [6.138968, 4.563715, 19.234458], [-0.018587, 6.374743, 20.091038], [-0.018984, 3.619369, 21.029287], [4.119626, 6.447651, 0.949521], [6.171671, 8.258678, 1.806101], [6.170001, 5.551982, 2.775931], [4.116237, 7.329989, 3.805873], [4.116815, 4.566101, 4.41257], [6.14725, 6.478562, 15.314004], [-0.004602, 8.28547, 14.006377], [4.099559, 5.520393, 13.394127], [6.15323, 7.297152, 12.372194], [6.154663, 4.602294, 11.399989], [4.10292, 6.411197, 10.520279], [6.155976, 8.2201, 9.64057], [6.15741, 5.525242, 8.668365], [0.001481, 7.302001, 7.646432], [4.105641, 4.536924, 7.034182], [6.16339, 6.343831, 5.726555], [-0.015776, 8.256293, 16.627989], [2.037203, 0.903099, 17.234686], [-0.016562, 2.681106, 18.264628], [-0.018232, -0.025591, 19.234458], [2.033813, 1.785437, 20.091038], [2.033416, -0.969937, 21.029287], [6.172026, 1.858345, 0.949521], [0.014471, 3.669373, 1.806101], [0.012801, 0.962676, 2.775931], [6.168637, 2.740683, 3.805873], [6.169215, -0.023205, 4.41257], [-0.00995, 1.889257, 15.314004], [2.047798, 3.696164, 14.006377], [6.151959, 0.931087, 13.394127], [-0.00397, 2.707846, 12.372194], [-0.002537, 0.012988, 11.399989], [6.15532, 1.821891, 10.520279], [-0.001224, 3.630794, 9.64057], [0.00021, 0.935936, 8.668365], [2.053881, 2.712695, 7.646432], [6.158041, -0.052382, 7.034182], [0.00619, 1.754525, 5.726555], [2.036624, 3.666987, 16.627989], [4.089603, 5.492405, 17.234686], [2.035838, 7.270412, 18.264628], [2.034168, 4.563715, 19.234458], [4.086213, 6.374743, 20.091038], [4.085816, 3.619369, 21.029287], [0.014826, 6.447651, 0.949521], [2.066871, 8.258678, 1.806101], [2.065201, 5.551982, 2.775931], [0.011437, 7.329989, 3.805873], [0.012015, 4.566101, 4.41257], [2.04245, 6.478562, 15.314004], [4.100198, 8.28547, 14.006377], [-0.005241, 5.520393, 13.394127], [2.04843, 7.297152, 12.372194], [2.049863, 4.602294, 11.399989], [-0.00188, 6.411197, 10.520279], [2.051176, 8.2201, 9.64057], [2.05261, 5.525242, 8.668365], [4.106281, 7.302001, 7.646432], [0.000841, 4.536924, 7.034182], [2.05859, 6.343831, 5.726555]]}, "relaxed_by_dft_angstrom": {"symbols": ["Ag", "Ag", "Ag", "Ag", "Ag", "Ag", "Ag", "Ag", "Ag", "Ag", "Ag", "Ag", "Ag", "Ag", "Ag", "Ag", "Ag", "Ag", "Ag", "Ag", "Ag", "Ag", "Ag", "Ag", "Ag", "Ag", "Ag", "Ag", "Ag", "Ag", "Ag", "Ag", "Ag", "Ag", "Ag", "Ag", "Ag", "Ag", "Ag", "Ag", "Ag", "Ag", "Ag", "Ag", "Ag", "Ag", "Ag", "Ag", "Ag", "Ag", "Ag", "Ag", "Ag", "Ag", "Ag", "Ag", "Ag", "Ag", "Ag", "Ag", "Ag", "Ag", "Ag", "Ag", "Ag", "Ag", "Ag", "Ag", "Ag", "Ag", "Ag", "Ag", "Ag", "Ag", "Ag", "Ag", "Ag", "Ag", "Ag", "Ag", "Ag", "Ag", "Ag", "Ag", "Ag", "Ag", "Ag", "Ag"], "cell": [[8.2096, 0.0, 0.0], [0.0, 9.178612, 0.0], [-2.086607, -0.99435, 21.018016]], "positions": [[4.089024, 8.256293, 16.627989], [6.142003, 0.903099, 17.234686], [4.088238, 2.681106, 18.264628], [4.086568, -0.025591, 19.234458], [6.138613, 1.785437, 20.091038], [6.138216, -0.969937, 21.029287], [2.067226, 1.858345, 0.949521], [4.119271, 3.669373, 1.806101], [4.117601, 0.962676, 2.775931], [2.063837, 2.740683, 3.805873], [2.064415, -0.023205, 4.41257], [4.09485, 1.889257, 15.314004], [6.152598, 3.696164, 14.006377], [2.047159, 0.931087, 13.394127], [4.10083, 2.707846, 12.372194], [4.102263, 0.012988, 11.399989], [2.05052, 1.821891, 10.520279], [4.103576, 3.630794, 9.64057], [4.10501, 0.935936, 8.668365], [6.158681, 2.712695, 7.646432], [2.053241, -0.052382, 7.034182], [4.11099, 1.754525, 5.726555], [6.141424, 3.666987, 16.627989], [-0.015197, 5.492405, 17.234686], [6.140638, 7.270412, 18.264628], [6.138968, 4.563715, 19.234458], [-0.018587, 6.374743, 20.091038], [-0.018984, 3.619369, 21.029287], [4.119626, 6.447651, 0.949521], [6.171671, 8.258679, 1.806101], [6.170001, 5.551982, 2.775931], [4.116237, 7.329989, 3.805873], [4.116815, 4.566101, 4.41257], [6.14725, 6.478563, 15.314004], [-0.004602, 8.28547, 14.006377], [4.099559, 5.520393, 13.394127], [6.15323, 7.297152, 12.372194], [6.154663, 4.602294, 11.399989], [4.10292, 6.411197, 10.520279], [6.155976, 8.2201, 9.64057], [6.15741, 5.525242, 8.668365], [0.001481, 7.302001, 7.646432], [4.105641, 4.536924, 7.034182], [6.16339, 6.343831, 5.726555], [-0.015776, 8.256293, 16.627989], [2.037203, 0.903099, 17.234686], [-0.016562, 2.681106, 18.264628], [-0.018232, -0.025591, 19.234458], [2.033813, 1.785437, 20.091038], [2.033416, -0.969937, 21.029287], [6.172026, 1.858345, 0.949521], [0.014471, 3.669373, 1.806101], [0.012801, 0.962676, 2.775931], [6.168637, 2.740683, 3.805873], [6.169215, -0.023205, 4.41257], [-0.00995, 1.889257, 15.314004], [2.047798, 3.696164, 14.006377], [6.151959, 0.931087, 13.394127], [-0.00397, 2.707846, 12.372194], [-0.002537, 0.012988, 11.399989], [6.15532, 1.821891, 10.520279], [-0.001224, 3.630794, 9.64057], [0.00021, 0.935936, 8.668365], [2.053881, 2.712695, 7.646432], [6.158041, -0.052382, 7.034182], [0.00619, 1.754525, 5.726555], [2.036624, 3.666987, 16.627989], [4.089603, 5.492405, 17.234686], [2.035838, 7.270412, 18.264628], [2.034168, 4.563715, 19.234458], [4.086213, 6.374743, 20.091038], [4.085816, 3.619369, 21.029287], [0.014826, 6.447651, 0.949521], [2.066871, 8.258679, 1.806101], [2.065201, 5.551982, 2.775931], [0.011437, 7.329989, 3.805873], [0.012015, 4.566101, 4.41257], [2.04245, 6.478563, 15.314004], [4.100198, 8.28547, 14.006377], [-0.005241, 5.520393, 13.394127], [2.04843, 7.297152, 12.372194], [2.049863, 4.602294, 11.399989], [-0.00188, 6.411197, 10.520279], [2.051176, 8.2201, 9.64057], [2.05261, 5.525242, 8.668365], [4.106281, 7.302001, 7.646432], [0.000841, 4.536924, 7.034182], [2.05859, 6.343831, 5.726555]]}}, {"cell": "Σ5(210) tilt boundary with one Cu", "site": "interstitial, 11 neighbours at 2.51–3.37 Å and the next at 4.12", "energy_from_the_grain_eV": -0.31, "k_mesh": [4, 4, 2], "energy_eV": -675772.3405674321, "stress_GPa": [[0.7891, 0.0157, -0.0408], [0.0157, 0.6282, 0.0006], [-0.0408, 0.0006, -0.8218]], "total_site_moment_bohr_magnetons": 0.0, "start_made_by": "relaxation in the learned potential PET-OMat", "start_angstrom": {"symbols": ["Ag", "Ag", "Ag", "Ag", "Ag", "Ag", "Ag", "Ag", "Ag", "Ag", "Ag", "Ag", "Ag", "Ag", "Ag", "Ag", "Ag", "Ag", "Ag", "Ag", "Ag", "Ag", "Ag", "Ag", "Ag", "Ag", "Ag", "Ag", "Ag", "Ag", "Ag", "Ag", "Ag", "Ag", "Ag", "Ag", "Ag", "Ag", "Ag", "Ag", "Ag", "Ag", "Ag", "Ag", "Ag", "Ag", "Ag", "Ag", "Ag", "Ag", "Ag", "Ag", "Ag", "Ag", "Ag", "Ag", "Ag", "Ag", "Ag", "Ag", "Ag", "Ag", "Ag", "Ag", "Ag", "Ag", "Ag", "Ag", "Ag", "Ag", "Ag", "Ag", "Ag", "Ag", "Ag", "Ag", "Ag", "Ag", "Ag", "Ag", "Ag", "Ag", "Ag", "Ag", "Ag", "Ag", "Ag", "Ag", "Cu"], "cell": [[8.2096, 0.0, 0.0], [0.0, 9.178612, 0.0], [-2.086607, -0.99435, 21.018016]], "positions": [[4.081953, 8.226183, 16.642139], [6.145738, 0.880043, 17.267494], [4.081498, 2.685683, 18.245819], [4.080577, -0.017538, 19.24551], [6.121922, 1.79298, 20.103355], [6.134086, -0.940894, 21.068728], [2.060954, 1.883546, 0.968205], [4.119001, 3.692766, 1.817738], [4.11125, 0.998384, 2.797319], [2.057983, 2.77704, 3.818925], [2.058298, 0.013974, 4.420461], [4.085904, 1.700909, 15.327523], [6.228717, 3.679877, 13.98345], [2.031764, 0.909247, 13.379666], [4.092297, 2.716311, 12.408595], [4.092966, 0.019341, 11.404901], [2.055251, 1.827334, 10.521909], [4.094188, 3.644658, 9.647699], [4.093822, 0.949878, 8.669298], [6.146236, 2.729442, 7.650371], [2.04146, -0.027011, 7.031414], [4.1012, 1.780596, 5.734889], [6.205919, 3.647395, 16.655052], [-0.021981, 5.511305, 17.293069], [6.150033, 7.297073, 18.320378], [6.155428, 4.565778, 19.281166], [-0.024536, 6.391318, 20.139309], [-0.024357, 3.629018, 21.064781], [4.110624, 6.47134, 0.985219], [6.164387, 8.290767, 1.84659], [6.161201, 5.579716, 2.782263], [4.110721, 7.364504, 3.833724], [4.113435, 4.597576, 4.419659], [6.074593, 6.397188, 15.319524], [-0.012555, 8.264671, 14.017571], [4.091743, 5.56526, 13.116426], [6.163753, 7.324318, 12.332294], [6.171787, 4.606276, 11.358784], [4.093905, 6.444111, 10.431046], [6.150944, 8.241574, 9.621754], [6.154195, 5.544225, 8.638223], [-0.008275, 7.3219, 7.617992], [4.094475, 4.54749, 7.037764], [6.157365, 6.361808, 5.719387], [-0.023761, 8.227407, 16.632521], [2.018642, 0.879799, 17.267572], [-0.022038, 2.667468, 18.314286], [-0.023931, -0.022752, 19.25653], [2.038895, 1.793605, 20.105548], [2.024925, -0.940849, 21.068091], [6.164906, 1.87991, 0.965623], [0.001156, 3.69156, 1.811124], [0.006842, 0.999629, 2.79772], [6.161757, 2.774541, 3.821809], [6.163154, 0.017071, 4.429059], [-0.018204, 1.829243, 15.321121], [1.950783, 3.677099, 13.980762], [6.149275, 0.909772, 13.381999], [-0.014969, 2.687074, 12.324739], [-0.011539, 0.01238, 11.393693], [6.131337, 1.826694, 10.520395], [-0.010865, 3.632096, 9.611644], [-0.008848, 0.949862, 8.669544], [2.04606, 2.729168, 7.652065], [6.148527, -0.026857, 7.03788], [-0.000384, 1.781837, 5.735129], [1.960133, 3.64805, 16.652793], [4.081782, 5.535683, 17.508804], [2.012862, 7.297483, 18.319754], [2.006349, 4.566096, 19.279758], [4.080319, 6.408346, 20.180319], [4.078884, 3.637412, 21.032588], [0.010695, 6.470586, 0.986376], [2.060521, 8.286842, 1.832505], [2.061932, 5.580319, 2.792528], [0.00399, 7.366081, 3.828537], [0.003283, 4.599374, 4.404504], [2.100401, 6.395405, 15.31735], [4.091035, 8.247965, 14.004538], [-0.014019, 5.548938, 13.347158], [2.021047, 7.32379, 12.330989], [2.014144, 4.605733, 11.358777], [-0.010819, 6.426898, 10.476932], [2.037752, 8.242362, 9.618868], [2.035906, 5.543811, 8.639381], [4.096045, 7.323152, 7.607015], [-0.009307, 4.546857, 7.017657], [2.04844, 6.360435, 5.720817], [4.086019, 4.330458, 15.304404]]}, "relaxed_by_dft_angstrom": {"symbols": ["Ag", "Ag", "Ag", "Ag", "Ag", "Ag", "Ag", "Ag", "Ag", "Ag", "Ag", "Ag", "Ag", "Ag", "Ag", "Ag", "Ag", "Ag", "Ag", "Ag", "Ag", "Ag", "Ag", "Ag", "Ag", "Ag", "Ag", "Ag", "Ag", "Ag", "Ag", "Ag", "Ag", "Ag", "Ag", "Ag", "Ag", "Ag", "Ag", "Ag", "Ag", "Ag", "Ag", "Ag", "Ag", "Ag", "Ag", "Ag", "Ag", "Ag", "Ag", "Ag", "Ag", "Ag", "Ag", "Ag", "Ag", "Ag", "Ag", "Ag", "Ag", "Ag", "Ag", "Ag", "Ag", "Ag", "Ag", "Ag", "Ag", "Ag", "Ag", "Ag", "Ag", "Ag", "Ag", "Ag", "Ag", "Ag", "Ag", "Ag", "Ag", "Ag", "Ag", "Ag", "Ag", "Ag", "Ag", "Ag", "Cu"], "cell": [[8.2096, 0.0, 0.0], [0.0, 9.178612, 0.0], [-2.086607, -0.99435, 21.018016]], "positions": [[4.081953, 8.226183, 16.642139], [6.145738, 0.880043, 17.267494], [4.081498, 2.685683, 18.245819], [4.080577, -0.017538, 19.24551], [6.121922, 1.79298, 20.103355], [6.134086, -0.940894, 21.068728], [2.060954, 1.883546, 0.968205], [4.119001, 3.692766, 1.817738], [4.11125, 0.998384, 2.797319], [2.057983, 2.77704, 3.818925], [2.058298, 0.013974, 4.420461], [4.085904, 1.700909, 15.327523], [6.228717, 3.679877, 13.98345], [2.031764, 0.909247, 13.379666], [4.092297, 2.716311, 12.408595], [4.092966, 0.019341, 11.404901], [2.055251, 1.827334, 10.521909], [4.094188, 3.644658, 9.647699], [4.093822, 0.949878, 8.669298], [6.146236, 2.729442, 7.650371], [2.04146, -0.027011, 7.031414], [4.1012, 1.780596, 5.734889], [6.205919, 3.647395, 16.655052], [-0.021981, 5.511305, 17.293069], [6.150033, 7.297073, 18.320378], [6.155428, 4.565778, 19.281166], [-0.024536, 6.391318, 20.139309], [-0.024357, 3.629018, 21.064781], [4.110624, 6.47134, 0.985219], [6.164387, 8.290767, 1.84659], [6.161201, 5.579716, 2.782263], [4.110721, 7.364504, 3.833724], [4.113435, 4.597576, 4.419659], [6.074593, 6.397188, 15.319524], [-0.012555, 8.264671, 14.017571], [4.091743, 5.56526, 13.116426], [6.163753, 7.324318, 12.332294], [6.171787, 4.606276, 11.358784], [4.093905, 6.444111, 10.431046], [6.150944, 8.241574, 9.621754], [6.154195, 5.544225, 8.638223], [-0.008275, 7.3219, 7.617992], [4.094475, 4.54749, 7.037764], [6.157365, 6.361808, 5.719387], [-0.023761, 8.227407, 16.632521], [2.018642, 0.879799, 17.267572], [-0.022038, 2.667468, 18.314286], [-0.023931, -0.022752, 19.25653], [2.038895, 1.793605, 20.105548], [2.024925, -0.940849, 21.068091], [6.164906, 1.87991, 0.965623], [0.001156, 3.69156, 1.811124], [0.006842, 0.999629, 2.79772], [6.161757, 2.774541, 3.821809], [6.163154, 0.017071, 4.429059], [-0.018204, 1.829243, 15.321121], [1.950783, 3.677099, 13.980762], [6.149275, 0.909772, 13.381999], [-0.014969, 2.687074, 12.324739], [-0.011539, 0.01238, 11.393693], [6.131337, 1.826694, 10.520395], [-0.010865, 3.632096, 9.611644], [-0.008848, 0.949862, 8.669544], [2.04606, 2.729168, 7.652065], [6.148527, -0.026857, 7.03788], [-0.000384, 1.781837, 5.735129], [1.960133, 3.64805, 16.652793], [4.081782, 5.535683, 17.508804], [2.012862, 7.297483, 18.319754], [2.006349, 4.566096, 19.279758], [4.080319, 6.408346, 20.180319], [4.078884, 3.637412, 21.032588], [0.010695, 6.470586, 0.986376], [2.060521, 8.286842, 1.832505], [2.061932, 5.580319, 2.792528], [0.00399, 7.366081, 3.828537], [0.003283, 4.599374, 4.404504], [2.100401, 6.395405, 15.31735], [4.091035, 8.247965, 14.004538], [-0.014019, 5.548938, 13.347158], [2.021047, 7.32379, 12.330989], [2.014144, 4.605733, 11.358777], [-0.010819, 6.426898, 10.476932], [2.037752, 8.242362, 9.618868], [2.035906, 5.543811, 8.639381], [4.096045, 7.323152, 7.607015], [-0.009307, 4.546857, 7.017657], [2.04844, 6.360435, 5.720817], [4.086019, 4.330458, 15.304404]]}}, {"cell": "Σ5(210) tilt boundary with one Cu", "site": "in place of one Ag, 0.3 Å from site 1, with like sites only 2.62 Å apart, 9 neighbours at 2.52–2.81 Å and the next at 3.62", "energy_from_the_grain_eV": -0.236, "k_mesh": [4, 4, 2], "energy_eV": -668168.3263420818, "stress_GPa": [[1.6998, 0.0137, -0.0457], [0.0137, 1.5414, 0.2027], [-0.0457, 0.2027, 0.571]], "total_site_moment_bohr_magnetons": 0.0, "start_made_by": "relaxation in the learned potential PET-OMat", "start_angstrom": {"symbols": ["Ag", "Ag", "Ag", "Ag", "Ag", "Ag", "Ag", "Ag", "Ag", "Ag", "Ag", "Ag", "Ag", "Ag", "Ag", "Ag", "Ag", "Ag", "Ag", "Ag", "Ag", "Ag", "Ag", "Ag", "Ag", "Ag", "Ag", "Ag", "Ag", "Ag", "Ag", "Ag", "Ag", "Ag", "Ag", "Ag", "Ag", "Ag", "Ag", "Ag", "Ag", "Ag", "Ag", "Ag", "Cu", "Ag", "Ag", "Ag", "Ag", "Ag", "Ag", "Ag", "Ag", "Ag", "Ag", "Ag", "Ag", "Ag", "Ag", "Ag", "Ag", "Ag", "Ag", "Ag", "Ag", "Ag", "Ag", "Ag", "Ag", "Ag", "Ag", "Ag", "Ag", "Ag", "Ag", "Ag", "Ag", "Ag", "Ag", "Ag", "Ag", "Ag", "Ag", "Ag", "Ag", "Ag", "Ag", "Ag"], "cell": [[8.2096, 0.0, 0.0], [0.0, 9.178612, 0.0], [-2.086607, -0.99435, 21.018016]], "positions": [[4.091181, 8.197815, 16.650424], [6.311932, 0.697152, 17.031395], [4.090304, 2.476609, 18.235514], [4.087849, -0.155357, 19.244961], [6.149355, 1.659815, 20.044593], [6.152147, -1.079202, 21.019115], [2.068463, 1.752158, 0.909105], [4.118587, 3.569921, 1.790527], [4.115907, 0.870298, 2.770265], [2.065352, 2.652149, 3.778221], [2.066643, -0.105016, 4.431028], [4.0942, 1.894834, 15.319584], [6.133774, 3.876769, 14.037997], [2.034309, 1.084054, 13.422232], [4.099184, 2.851046, 12.397428], [4.100556, 0.150639, 11.432108], [2.040825, 1.953077, 10.550666], [4.101449, 3.756812, 9.6621], [4.103058, 1.045075, 8.697278], [6.159102, 2.813791, 7.659683], [2.047647, 0.047804, 7.059637], [4.110043, 1.761856, 5.73487], [6.102903, 3.522442, 16.645186], [-0.013837, 5.345439, 17.18094], [6.160539, 7.166713, 18.245625], [6.129462, 4.454931, 19.225861], [-0.016263, 6.261496, 20.07647], [-0.017395, 3.509655, 21.012809], [4.123128, 6.344981, 0.936064], [6.173023, 8.167764, 1.808022], [6.171962, 5.455774, 2.761934], [4.118831, 7.24372, 3.78748], [4.120342, 4.4794, 4.41299], [6.1768, 6.583753, 15.35641], [-0.007362, 8.479143, 14.260725], [4.097844, 5.690384, 13.412567], [6.188885, 7.456169, 12.441818], [6.149576, 4.754446, 11.424793], [4.10145, 6.558926, 10.558357], [6.165814, 8.346103, 9.685252], [6.151978, 5.641618, 8.686528], [-0.001014, 7.402576, 7.654874], [4.102746, 4.63569, 7.040863], [6.159385, 6.35072, 5.72902], [-0.012977, 7.947759, 16.737183], [1.870752, 0.696761, 17.032384], [-0.014889, 2.580535, 18.25084], [-0.015111, -0.150542, 19.150845], [2.027633, 1.660631, 20.045503], [2.022896, -1.079335, 21.020054], [6.173502, 1.754769, 0.929895], [0.017931, 3.569965, 1.789574], [0.017686, 0.870254, 2.770872], [6.169787, 2.651794, 3.777546], [6.170587, -0.10298, 4.42797], [-0.010905, 2.093725, 15.257706], [2.063097, 3.875941, 14.039151], [6.160755, 1.084124, 13.422227], [-0.005466, 2.882231, 12.391067], [-0.005516, 0.140799, 11.515603], [6.161135, 1.953631, 10.550692], [-0.002896, 3.759906, 9.655545], [-0.002463, 1.037871, 8.716148], [2.048609, 2.813878, 7.659363], [6.158517, 0.046693, 7.057516], [0.005619, 1.763082, 5.735548], [2.078886, 3.521744, 16.646251], [4.090496, 5.400796, 17.208687], [2.020702, 7.166702, 18.245886], [2.047712, 4.455149, 19.225515], [4.088633, 6.269561, 20.080003], [4.087428, 3.495954, 21.002083], [0.014325, 6.345426, 0.936684], [2.067661, 8.162433, 1.812091], [2.067091, 5.457313, 2.767933], [0.011397, 7.243244, 3.790646], [0.012516, 4.47822, 4.411065], [2.012488, 6.583947, 15.356424], [4.097982, 8.435417, 14.034149], [-0.006411, 5.690306, 13.437281], [2.008811, 7.456364, 12.441566], [2.051267, 4.75424, 11.425292], [-0.003862, 6.544221, 10.546719], [2.037037, 8.346012, 9.686182], [2.05336, 5.642003, 8.686762], [4.103248, 7.406892, 7.664771], [-0.002025, 4.639282, 7.03767], [2.060548, 6.350623, 5.729662]]}, "relaxed_by_dft_angstrom": {"symbols": ["Ag", "Ag", "Ag", "Ag", "Ag", "Ag", "Ag", "Ag", "Ag", "Ag", "Ag", "Ag", "Ag", "Ag", "Ag", "Ag", "Ag", "Ag", "Ag", "Ag", "Ag", "Ag", "Ag", "Ag", "Ag", "Ag", "Ag", "Ag", "Ag", "Ag", "Ag", "Ag", "Ag", "Ag", "Ag", "Ag", "Ag", "Ag", "Ag", "Ag", "Ag", "Ag", "Ag", "Ag", "Cu", "Ag", "Ag", "Ag", "Ag", "Ag", "Ag", "Ag", "Ag", "Ag", "Ag", "Ag", "Ag", "Ag", "Ag", "Ag", "Ag", "Ag", "Ag", "Ag", "Ag", "Ag", "Ag", "Ag", "Ag", "Ag", "Ag", "Ag", "Ag", "Ag", "Ag", "Ag", "Ag", "Ag", "Ag", "Ag", "Ag", "Ag", "Ag", "Ag", "Ag", "Ag", "Ag", "Ag"], "cell": [[8.2096, 0.0, 0.0], [0.0, 9.178612, 0.0], [-2.086607, -0.99435, 21.018016]], "positions": [[4.089973, 8.183892, 16.6556], [6.311676, 0.681167, 17.021403], [4.089783, 2.467148, 18.23477], [4.08825, -0.156618, 19.245879], [6.150022, 1.659743, 20.0464], [6.153688, -1.07964, 21.016547], [2.068376, 1.750009, 0.914407], [4.118236, 3.569951, 1.792346], [4.116532, 0.869794, 2.774791], [2.066384, 2.655764, 3.783938], [2.067231, -0.103059, 4.435784], [4.092797, 1.887692, 15.322517], [6.137488, 3.874869, 14.04604], [2.035065, 1.079475, 13.420441], [4.099353, 2.854495, 12.402307], [4.099923, 0.149172, 11.433953], [2.044017, 1.954592, 10.548938], [4.101961, 3.759139, 9.662428], [4.103368, 1.051647, 8.695342], [6.158996, 2.826407, 7.648296], [2.047499, 0.061314, 7.057876], [4.109394, 1.777228, 5.734948], [6.105945, 3.511227, 16.647041], [-0.01504, 5.338682, 17.171109], [6.164869, 7.15848, 18.240792], [6.128998, 4.453035, 19.225124], [-0.017146, 6.257809, 20.077463], [-0.017463, 3.509409, 21.014238], [4.123979, 6.3434, 0.940801], [6.173116, 8.167719, 1.804882], [6.172348, 5.456652, 2.769972], [4.119758, 7.248158, 3.796184], [4.119592, 4.480987, 4.418037], [6.179648, 6.57053, 15.352488], [-0.006416, 8.470448, 14.260827], [4.098642, 5.688401, 13.416248], [6.188837, 7.459031, 12.443888], [6.148718, 4.753669, 11.423292], [4.100982, 6.559341, 10.557962], [6.164044, 8.347797, 9.683464], [6.151534, 5.647794, 8.685221], [-0.001486, 7.416373, 7.645648], [4.103295, 4.648488, 7.039206], [6.161363, 6.368362, 5.730599], [-0.013297, 7.946126, 16.730339], [1.870422, 0.682091, 17.028709], [-0.015602, 2.571047, 18.250527], [-0.016949, -0.15359, 19.14899], [2.025878, 1.659786, 20.047132], [2.020603, -1.079632, 21.016315], [6.173555, 1.7543, 0.935827], [0.017867, 3.569589, 1.791566], [0.017686, 0.869306, 2.776108], [6.17064, 2.655533, 3.788531], [6.170833, -0.101828, 4.430747], [-0.010204, 2.068569, 15.255128], [2.060883, 3.874101, 14.0464], [6.16191, 1.080307, 13.421256], [-0.005128, 2.881463, 12.392262], [-0.005473, 0.140169, 11.507707], [6.157808, 1.954868, 10.549255], [-0.003018, 3.761322, 9.656291], [-0.003094, 1.043836, 8.715739], [2.047741, 2.827239, 7.651088], [6.158951, 0.060113, 7.053792], [0.007672, 1.778399, 5.735878], [2.075056, 3.511924, 16.647783], [4.090422, 5.387304, 17.193198], [2.014268, 7.157707, 18.241643], [2.047697, 4.452936, 19.225747], [4.08804, 6.268714, 20.074227], [4.087435, 3.496663, 21.002991], [0.013041, 6.343478, 0.94083], [2.067625, 8.161788, 1.812567], [2.06682, 5.458399, 2.774066], [0.012073, 7.247783, 3.79922], [0.014147, 4.47969, 4.417454], [2.007256, 6.568094, 15.353952], [4.099862, 8.433892, 14.046009], [-0.006026, 5.68532, 13.42921], [2.010244, 7.458788, 12.445555], [2.050893, 4.753626, 11.423497], [-0.003849, 6.546036, 10.54298], [2.03944, 8.34731, 9.685256], [2.053676, 5.647984, 8.684866], [4.103238, 7.419155, 7.651827], [-0.001404, 4.653263, 7.037501], [2.060466, 6.368338, 5.730469]]}}, {"cell": "Σ5(210) tilt boundary with one Cu", "site": "in place of one Ag, 0.0 Å from site 6, 12 neighbours at 2.67–3.02 Å and the next at 4.03", "energy_from_the_grain_eV": -0.028, "k_mesh": [4, 4, 2], "energy_eV": -668168.1345401717, "stress_GPa": [[1.5837, 0.0137, -0.044], [0.0137, 1.5501, 0.0069], [-0.044, 0.0069, 0.2474]], "total_site_moment_bohr_magnetons": 0.0, "start_made_by": "relaxation in the learned potential PET-OMat", "start_angstrom": {"symbols": ["Ag", "Ag", "Ag", "Ag", "Ag", "Ag", "Ag", "Ag", "Ag", "Ag", "Ag", "Ag", "Ag", "Ag", "Ag", "Ag", "Ag", "Ag", "Ag", "Ag", "Ag", "Ag", "Ag", "Ag", "Ag", "Ag", "Ag", "Ag", "Ag", "Ag", "Ag", "Ag", "Ag", "Ag", "Ag", "Ag", "Ag", "Ag", "Ag", "Ag", "Ag", "Ag", "Ag", "Ag", "Ag", "Ag", "Ag", "Ag", "Ag", "Ag", "Ag", "Ag", "Ag", "Ag", "Ag", "Ag", "Ag", "Ag", "Ag", "Ag", "Ag", "Ag", "Ag", "Ag", "Ag", "Ag", "Ag", "Ag", "Ag", "Ag", "Ag", "Ag", "Ag", "Cu", "Ag", "Ag", "Ag", "Ag", "Ag", "Ag", "Ag", "Ag", "Ag", "Ag", "Ag", "Ag", "Ag", "Ag"], "cell": [[8.2096, 0.0, 0.0], [0.0, 9.178612, 0.0], [-2.086607, -0.99435, 21.018016]], "positions": [[4.086872, 8.25366, 16.64735], [6.138214, 0.904399, 17.251945], [4.087133, 2.681389, 18.289878], [4.086643, -0.036687, 19.264108], [6.137982, 1.779016, 20.110465], [6.170325, -0.980109, 21.070718], [2.066374, 1.820624, 0.97666], [4.106563, 3.678026, 1.8129], [4.108606, 0.952233, 2.763778], [2.06385, 2.747041, 3.810023], [2.064648, -0.059691, 4.320752], [4.095957, 1.891935, 15.327565], [6.154835, 3.701599, 14.02006], [2.048676, 0.937209, 13.398976], [4.103758, 2.711109, 12.378954], [4.099333, 0.013216, 11.400314], [2.052328, 1.823242, 10.521321], [4.105346, 3.627318, 9.640799], [4.094301, 0.930357, 8.65664], [6.158295, 2.703613, 7.643804], [2.053893, -0.053664, 6.969497], [4.106442, 1.749435, 5.709049], [6.136999, 3.673403, 16.647316], [-0.016597, 5.49647, 17.274078], [6.144177, 7.273261, 18.293028], [6.14356, 4.567646, 19.264381], [-0.018883, 6.389344, 20.155814], [-0.019713, 3.606593, 21.046523], [4.081001, 6.485442, 0.981155], [6.170802, 8.265268, 1.810717], [6.170102, 5.556056, 2.772261], [4.125193, 7.345989, 3.78587], [4.10634, 4.585615, 4.408707], [6.148038, 6.478184, 15.329763], [-0.001768, 8.290093, 14.010496], [4.100362, 5.526615, 13.399825], [6.152993, 7.301518, 12.3763], [6.155349, 4.602803, 11.405518], [4.100754, 6.411711, 10.519015], [6.156289, 8.219514, 9.640957], [6.157545, 5.523605, 8.668507], [0.006136, 7.299929, 7.643286], [4.108065, 4.530345, 7.031596], [6.163046, 6.350471, 5.722115], [-0.017193, 8.254427, 16.636094], [2.037631, 0.904721, 17.250522], [-0.017817, 2.683669, 18.280276], [-0.018633, -0.021313, 19.24127], [2.033886, 1.778511, 20.109125], [1.999912, -0.979543, 21.071085], [6.171192, 1.864399, 0.960778], [0.026, 3.678243, 1.813457], [0.021423, 0.95221, 2.76363], [6.168388, 2.754385, 3.800255], [6.169361, -0.003726, 4.412723], [-0.011331, 1.890758, 15.326051], [2.048941, 3.70143, 14.020698], [6.153054, 0.935082, 13.395017], [-0.003459, 2.710394, 12.378264], [0.002468, 0.014019, 11.396792], [6.15564, 1.818085, 10.516175], [-0.001154, 3.627153, 9.641447], [0.011308, 0.930875, 8.655359], [2.053361, 2.70681, 7.636594], [6.157105, -0.058644, 7.034138], [0.010853, 1.750047, 5.708843], [2.037225, 3.673377, 16.647681], [4.08734, 5.496635, 17.26842], [2.030255, 7.273564, 18.293599], [2.028454, 4.567146, 19.263739], [4.085784, 6.377231, 20.118319], [4.085104, 3.635082, 21.05228], [0.052147, 6.48572, 0.981629], [2.065134, 8.272237, 1.789112], [2.065259, 5.629522, 2.777882], [0.002777, 7.34589, 3.786866], [0.022774, 4.58505, 4.408451], [2.041191, 6.477015, 15.328976], [4.100404, 8.291624, 14.019281], [-0.003142, 5.526419, 13.395249], [2.05191, 7.304319, 12.368732], [2.051526, 4.60202, 11.406146], [0.00234, 6.41252, 10.519843], [2.052394, 8.225621, 9.612734], [2.052565, 5.517155, 8.667217], [4.101096, 7.298901, 7.644035], [-0.00373, 4.530655, 7.03144], [2.058325, 6.346448, 5.726853]]}, "relaxed_by_dft_angstrom": {"symbols": ["Ag", "Ag", "Ag", "Ag", "Ag", "Ag", "Ag", "Ag", "Ag", "Ag", "Ag", "Ag", "Ag", "Ag", "Ag", "Ag", "Ag", "Ag", "Ag", "Ag", "Ag", "Ag", "Ag", "Ag", "Ag", "Ag", "Ag", "Ag", "Ag", "Ag", "Ag", "Ag", "Ag", "Ag", "Ag", "Ag", "Ag", "Ag", "Ag", "Ag", "Ag", "Ag", "Ag", "Ag", "Ag", "Ag", "Ag", "Ag", "Ag", "Ag", "Ag", "Ag", "Ag", "Ag", "Ag", "Ag", "Ag", "Ag", "Ag", "Ag", "Ag", "Ag", "Ag", "Ag", "Ag", "Ag", "Ag", "Ag", "Ag", "Ag", "Ag", "Ag", "Ag", "Cu", "Ag", "Ag", "Ag", "Ag", "Ag", "Ag", "Ag", "Ag", "Ag", "Ag", "Ag", "Ag", "Ag", "Ag"], "cell": [[8.2096, 0.0, 0.0], [0.0, 9.178612, 0.0], [-2.086607, -0.99435, 21.018016]], "positions": [[4.086872, 8.25366, 16.64735], [6.138214, 0.904399, 17.251945], [4.087133, 2.681389, 18.289878], [4.086643, -0.036687, 19.264108], [6.137982, 1.779016, 20.110465], [6.170325, -0.980109, 21.070718], [2.066374, 1.820624, 0.97666], [4.106563, 3.678026, 1.8129], [4.108606, 0.952233, 2.763778], [2.06385, 2.747041, 3.810023], [2.064648, -0.059691, 4.320752], [4.095957, 1.891935, 15.327565], [6.154835, 3.701599, 14.02006], [2.048676, 0.937209, 13.398976], [4.103758, 2.711109, 12.378954], [4.099333, 0.013216, 11.400314], [2.052328, 1.823242, 10.521321], [4.105346, 3.627318, 9.640799], [4.094301, 0.930357, 8.65664], [6.158295, 2.703613, 7.643804], [2.053893, -0.053664, 6.969497], [4.106442, 1.749435, 5.709049], [6.136999, 3.673403, 16.647316], [-0.016597, 5.49647, 17.274078], [6.144177, 7.273261, 18.293028], [6.14356, 4.567646, 19.264381], [-0.018883, 6.389344, 20.155814], [-0.019713, 3.606593, 21.046523], [4.081001, 6.485442, 0.981155], [6.170802, 8.265268, 1.810717], [6.170102, 5.556056, 2.772261], [4.125193, 7.345989, 3.78587], [4.10634, 4.585615, 4.408707], [6.148038, 6.478184, 15.329763], [-0.001768, 8.290093, 14.010496], [4.100362, 5.526615, 13.399825], [6.152993, 7.301518, 12.3763], [6.155349, 4.602803, 11.405518], [4.100754, 6.411711, 10.519015], [6.156289, 8.219514, 9.640957], [6.157545, 5.523605, 8.668507], [0.006136, 7.299929, 7.643286], [4.108065, 4.530345, 7.031596], [6.163046, 6.350471, 5.722115], [-0.017193, 8.254427, 16.636094], [2.037631, 0.904721, 17.250522], [-0.017817, 2.683669, 18.280276], [-0.018633, -0.021313, 19.24127], [2.033886, 1.778511, 20.109125], [1.999912, -0.979543, 21.071085], [6.171192, 1.864399, 0.960778], [0.026, 3.678243, 1.813457], [0.021423, 0.95221, 2.76363], [6.168388, 2.754385, 3.800255], [6.169361, -0.003726, 4.412723], [-0.011331, 1.890758, 15.326051], [2.048941, 3.70143, 14.020698], [6.153054, 0.935082, 13.395017], [-0.003459, 2.710394, 12.378264], [0.002468, 0.014019, 11.396792], [6.15564, 1.818085, 10.516175], [-0.001154, 3.627153, 9.641447], [0.011308, 0.930875, 8.655359], [2.053361, 2.70681, 7.636594], [6.157105, -0.058644, 7.034138], [0.010853, 1.750047, 5.708843], [2.037225, 3.673377, 16.647681], [4.08734, 5.496635, 17.26842], [2.030255, 7.273564, 18.293599], [2.028454, 4.567146, 19.263739], [4.085784, 6.377231, 20.118319], [4.085104, 3.635082, 21.05228], [0.052147, 6.48572, 0.981629], [2.065134, 8.272237, 1.789112], [2.065259, 5.629522, 2.777882], [0.002777, 7.34589, 3.786866], [0.022774, 4.58505, 4.408451], [2.041191, 6.477015, 15.328976], [4.100404, 8.291624, 14.019281], [-0.003142, 5.526419, 13.395249], [2.05191, 7.304319, 12.368732], [2.051526, 4.60202, 11.406146], [0.00234, 6.41252, 10.519843], [2.052394, 8.225621, 9.612734], [2.052565, 5.517155, 8.667217], [4.101096, 7.298901, 7.644035], [-0.00373, 4.530655, 7.03144], [2.058325, 6.346448, 5.726853]]}}, {"cell": "clean Σ9(221) tilt boundary", "dft_version": "0.2.0", "k_mesh": [4, 4, 2], "energy_eV": -729973.9654584253, "stress_GPa": [[0.9094, 0.0, -0.0], [0.0, -0.1898, 0.0012], [-0.0, 0.0012, -0.1653]], "total_site_moment_bohr_magnetons": 0.0, "start_made_by": "relaxation in the learned potential PET-OMat", "start_angstrom": {"symbols": ["Ag", "Ag", "Ag", "Ag", "Ag", "Ag", "Ag", "Ag", "Ag", "Ag", "Ag", "Ag", "Ag", "Ag", "Ag", "Ag", "Ag", "Ag", "Ag", "Ag", "Ag", "Ag", "Ag", "Ag", "Ag", "Ag", "Ag", "Ag", "Ag", "Ag", "Ag", "Ag", "Ag", "Ag", "Ag", "Ag", "Ag", "Ag", "Ag", "Ag", "Ag", "Ag", "Ag", "Ag", "Ag", "Ag", "Ag", "Ag", "Ag", "Ag", "Ag", "Ag", "Ag", "Ag", "Ag", "Ag", "Ag", "Ag", "Ag", "Ag", "Ag", "Ag", "Ag", "Ag", "Ag", "Ag", "Ag", "Ag", "Ag", "Ag", "Ag", "Ag", "Ag", "Ag", "Ag", "Ag", "Ag", "Ag", "Ag", "Ag", "Ag", "Ag", "Ag", "Ag", "Ag", "Ag", "Ag", "Ag", "Ag", "Ag", "Ag", "Ag", "Ag", "Ag", "Ag", "Ag"], "cell": [[8.707596, 0.0, -0.0], [-0.0, 8.707596, -0.0], [0.0, -0.87076, 22.539511]], "positions": [[0.721107, 5.164327, 16.982692], [2.172373, 0.85327, 18.207372], [0.721107, 3.188183, 18.85959], [2.172373, 5.669962, 19.395938], [0.721107, -0.659623, 20.12996], [2.172373, 1.745143, 20.911504], [0.721107, 4.210205, 21.51801], [2.172373, 6.636723, 22.15543], [0.721107, 1.18628, 0.41057], [2.172373, 3.612797, 1.04799], [0.721107, 6.07786, 1.654497], [2.172373, 8.482626, 2.43604], [0.721107, 2.153041, 3.170062], [2.172373, 4.634819, 3.706411], [0.721107, 6.969732, 4.358628], [2.172373, 2.658675, 5.583309], [2.172373, 7.520952, 16.382705], [0.721107, 1.277627, 15.784224], [2.172373, 3.648886, 15.05628], [0.721107, 6.07953, 14.312937], [2.172373, -0.187838, 13.683051], [0.721107, 2.218915, 13.018023], [2.172373, 4.634779, 12.289835], [0.721107, 7.057175, 11.613167], [2.172373, 0.765828, 10.952833], [0.721107, 3.188224, 10.276165], [2.172373, 5.604088, 9.547977], [0.721107, 8.010841, 8.882949], [2.172373, 1.743473, 8.253064], [0.721107, 4.174116, 7.50972], [2.172373, 6.545376, 6.781776], [0.721107, 0.302051, 6.183296], [3.623639, 5.164327, 16.982692], [5.074905, 0.85327, 18.207372], [3.623639, 3.188183, 18.85959], [5.074905, 5.669962, 19.395938], [3.623639, -0.659623, 20.12996], [5.074905, 1.745143, 20.911504], [3.623639, 4.210205, 21.51801], [5.074905, 6.636723, 22.15543], [3.623639, 1.18628, 0.41057], [5.074905, 3.612797, 1.04799], [3.623639, 6.07786, 1.654497], [5.074905, 8.482626, 2.43604], [3.623639, 2.153041, 3.170062], [5.074905, 4.634819, 3.706411], [3.623639, 6.969732, 4.358628], [5.074905, 2.658675, 5.583309], [5.074905, 7.520952, 16.382705], [3.623639, 1.277627, 15.784224], [5.074905, 3.648886, 15.05628], [3.623639, 6.07953, 14.312937], [5.074905, -0.187838, 13.683051], [3.623639, 2.218915, 13.018023], [5.074905, 4.634779, 12.289835], [3.623639, 7.057175, 11.613167], [5.074905, 0.765828, 10.952833], [3.623639, 3.188224, 10.276165], [5.074905, 5.604088, 9.547977], [3.623639, 8.010841, 8.882949], [5.074905, 1.743473, 8.253064], [3.623639, 4.174116, 7.50972], [5.074905, 6.545376, 6.781776], [3.623639, 0.302051, 6.183296], [6.526171, 5.164327, 16.982692], [7.977437, 0.85327, 18.207372], [6.526171, 3.188183, 18.85959], [7.977437, 5.669962, 19.395938], [6.526171, -0.659623, 20.12996], [7.977437, 1.745143, 20.911504], [6.526171, 4.210205, 21.51801], [7.977437, 6.636723, 22.15543], [6.526171, 1.18628, 0.41057], [7.977437, 3.612797, 1.04799], [6.526171, 6.07786, 1.654497], [7.977437, 8.482626, 2.43604], [6.526171, 2.153041, 3.170062], [7.977437, 4.634819, 3.706411], [6.526171, 6.969732, 4.358628], [7.977437, 2.658675, 5.583309], [7.977437, 7.520952, 16.382705], [6.526171, 1.277627, 15.784224], [7.977437, 3.648886, 15.05628], [6.526171, 6.07953, 14.312937], [7.977437, -0.187838, 13.683051], [6.526171, 2.218915, 13.018023], [7.977437, 4.634779, 12.289835], [6.526171, 7.057175, 11.613167], [7.977437, 0.765828, 10.952833], [6.526171, 3.188224, 10.276165], [7.977437, 5.604088, 9.547977], [6.526171, 8.010841, 8.882949], [7.977437, 1.743473, 8.253064], [6.526171, 4.174116, 7.50972], [7.977437, 6.545376, 6.781776], [6.526171, 0.302051, 6.183296]]}, "relaxed_by_dft_angstrom": {"symbols": ["Ag", "Ag", "Ag", "Ag", "Ag", "Ag", "Ag", "Ag", "Ag", "Ag", "Ag", "Ag", "Ag", "Ag", "Ag", "Ag", "Ag", "Ag", "Ag", "Ag", "Ag", "Ag", "Ag", "Ag", "Ag", "Ag", "Ag", "Ag", "Ag", "Ag", "Ag", "Ag", "Ag", "Ag", "Ag", "Ag", "Ag", "Ag", "Ag", "Ag", "Ag", "Ag", "Ag", "Ag", "Ag", "Ag", "Ag", "Ag", "Ag", "Ag", "Ag", "Ag", "Ag", "Ag", "Ag", "Ag", "Ag", "Ag", "Ag", "Ag", "Ag", "Ag", "Ag", "Ag", "Ag", "Ag", "Ag", "Ag", "Ag", "Ag", "Ag", "Ag", "Ag", "Ag", "Ag", "Ag", "Ag", "Ag", "Ag", "Ag", "Ag", "Ag", "Ag", "Ag", "Ag", "Ag", "Ag", "Ag", "Ag", "Ag", "Ag", "Ag", "Ag", "Ag", "Ag", "Ag"], "cell": [[8.707596, 0.0, 0.0], [0.0, 8.707596, 0.0], [0.0, -0.87076, 22.539511]], "positions": [[0.721107, 5.164327, 16.982692], [2.172373, 0.85327, 18.207372], [0.721107, 3.188183, 18.85959], [2.172373, 5.669962, 19.395938], [0.721107, -0.659623, 20.12996], [2.172373, 1.745143, 20.911504], [0.721107, 4.210205, 21.51801], [2.172373, 6.636723, 22.15543], [0.721107, 1.18628, 0.41057], [2.172373, 3.612797, 1.04799], [0.721107, 6.07786, 1.654497], [2.172373, 8.482626, 2.43604], [0.721107, 2.153041, 3.170062], [2.172373, 4.634819, 3.706411], [0.721107, 6.969732, 4.358628], [2.172373, 2.658675, 5.583309], [2.172373, 7.520952, 16.382705], [0.721107, 1.277627, 15.784224], [2.172373, 3.648886, 15.05628], [0.721107, 6.07953, 14.312937], [2.172373, -0.187838, 13.683051], [0.721107, 2.218915, 13.018023], [2.172373, 4.634779, 12.289835], [0.721107, 7.057175, 11.613167], [2.172373, 0.765828, 10.952833], [0.721107, 3.188224, 10.276165], [2.172373, 5.604088, 9.547977], [0.721107, 8.010841, 8.882949], [2.172373, 1.743473, 8.253064], [0.721107, 4.174116, 7.50972], [2.172373, 6.545376, 6.781776], [0.721107, 0.302051, 6.183296], [3.623639, 5.164327, 16.982692], [5.074905, 0.85327, 18.207372], [3.623639, 3.188183, 18.85959], [5.074905, 5.669962, 19.395938], [3.623639, -0.659623, 20.12996], [5.074905, 1.745143, 20.911504], [3.623639, 4.210205, 21.51801], [5.074905, 6.636723, 22.15543], [3.623639, 1.18628, 0.41057], [5.074905, 3.612797, 1.04799], [3.623639, 6.07786, 1.654497], [5.074905, 8.482626, 2.43604], [3.623639, 2.153041, 3.170062], [5.074905, 4.634819, 3.706411], [3.623639, 6.969732, 4.358628], [5.074905, 2.658675, 5.583309], [5.074905, 7.520952, 16.382705], [3.623639, 1.277627, 15.784224], [5.074905, 3.648886, 15.05628], [3.623639, 6.07953, 14.312937], [5.074905, -0.187838, 13.683051], [3.623639, 2.218915, 13.018023], [5.074905, 4.634779, 12.289835], [3.623639, 7.057175, 11.613167], [5.074905, 0.765828, 10.952833], [3.623639, 3.188224, 10.276165], [5.074905, 5.604088, 9.547977], [3.623639, 8.010841, 8.882949], [5.074905, 1.743473, 8.253064], [3.623639, 4.174116, 7.50972], [5.074905, 6.545376, 6.781776], [3.623639, 0.302051, 6.183296], [6.526171, 5.164327, 16.982692], [7.977437, 0.85327, 18.207372], [6.526171, 3.188183, 18.85959], [7.977437, 5.669962, 19.395938], [6.526171, -0.659623, 20.12996], [7.977437, 1.745143, 20.911504], [6.526171, 4.210205, 21.51801], [7.977437, 6.636723, 22.15543], [6.526171, 1.18628, 0.41057], [7.977437, 3.612797, 1.04799], [6.526171, 6.07786, 1.654497], [7.977437, 8.482626, 2.43604], [6.526171, 2.153041, 3.170062], [7.977437, 4.634819, 3.706411], [6.526171, 6.969732, 4.358628], [7.977437, 2.658675, 5.583309], [7.977437, 7.520952, 16.382705], [6.526171, 1.277627, 15.784224], [7.977437, 3.648886, 15.05628], [6.526171, 6.07953, 14.312937], [7.977437, -0.187838, 13.683051], [6.526171, 2.218915, 13.018023], [7.977437, 4.634779, 12.289835], [6.526171, 7.057175, 11.613167], [7.977437, 0.765828, 10.952833], [6.526171, 3.188224, 10.276165], [7.977437, 5.604088, 9.547977], [6.526171, 8.010841, 8.882949], [7.977437, 1.743473, 8.253064], [6.526171, 4.174116, 7.50972], [7.977437, 6.545376, 6.781776], [6.526171, 0.302051, 6.183296]]}}, {"cell": "Σ9(221) tilt boundary with one Cu", "site": "in place of one Ag, 0.1 Å from site 1, with like sites only 2.90 Å apart, 10 neighbours at 2.61–2.89 Å and the next at 3.99", "energy_from_the_grain_eV": -0.123, "k_mesh": [4, 4, 2], "energy_eV": -729000.9498940357, "stress_GPa": [[1.2216, -0.0, -0.0], [-0.0, 0.1525, -0.0918], [-0.0, -0.0918, 0.4009]], "total_site_moment_bohr_magnetons": 0.0, "start_made_by": "relaxation in the learned potential PET-OMat", "start_angstrom": {"symbols": ["Ag", "Ag", "Ag", "Ag", "Ag", "Ag", "Ag", "Ag", "Ag", "Ag", "Ag", "Ag", "Ag", "Ag", "Ag", "Cu", "Ag", "Ag", "Ag", "Ag", "Ag", "Ag", "Ag", "Ag", "Ag", "Ag", "Ag", "Ag", "Ag", "Ag", "Ag", "Ag", "Ag", "Ag", "Ag", "Ag", "Ag", "Ag", "Ag", "Ag", "Ag", "Ag", "Ag", "Ag", "Ag", "Ag", "Ag", "Ag", "Ag", "Ag", "Ag", "Ag", "Ag", "Ag", "Ag", "Ag", "Ag", "Ag", "Ag", "Ag", "Ag", "Ag", "Ag", "Ag", "Ag", "Ag", "Ag", "Ag", "Ag", "Ag", "Ag", "Ag", "Ag", "Ag", "Ag", "Ag", "Ag", "Ag", "Ag", "Ag", "Ag", "Ag", "Ag", "Ag", "Ag", "Ag", "Ag", "Ag", "Ag", "Ag", "Ag", "Ag", "Ag", "Ag", "Ag", "Ag"], "cell": [[8.707596, 0.0, 0.0], [0.0, 8.707596, 0.0], [0.0, -0.87076, 22.539511]], "positions": [[0.723991, 5.163991, 16.992414], [2.173317, 0.851737, 18.220303], [0.723198, 3.185489, 18.884442], [2.173317, 5.658304, 19.422448], [0.723916, -0.665546, 20.150481], [2.173317, 1.737729, 20.948654], [0.725628, 4.187809, 21.557676], [2.173317, 6.625243, 22.183326], [0.723959, 1.183081, 0.446825], [2.173317, 3.590961, 1.142853], [0.735567, 6.045318, 1.691916], [2.173317, 8.461741, 2.450251], [0.749222, 2.109949, 3.278102], [2.173317, 4.55814, 3.900631], [0.723425, 6.952251, 4.367563], [2.173317, 2.606631, 5.628581], [2.173317, 7.526231, 16.376631], [0.722936, 1.284265, 15.783706], [2.173317, 3.659963, 15.046414], [0.723095, 6.088568, 14.305999], [2.173317, -0.173678, 13.668535], [0.723264, 2.235689, 13.003225], [2.173317, 4.653109, 12.267166], [0.723526, 7.077333, 11.593732], [2.173317, 0.795483, 10.923815], [0.72606, 3.212556, 10.241323], [2.173317, 5.627822, 9.515829], [0.72345, 8.052102, 8.858263], [2.173317, 1.782905, 8.186663], [0.754265, 4.195186, 7.427169], [2.173317, 6.6053, 6.781046], [0.743143, 0.364574, 6.110895], [3.622643, 5.163991, 16.992414], [5.07407, 0.847767, 18.215519], [3.623436, 3.185489, 18.884442], [5.073831, 5.657989, 19.416031], [3.622718, -0.665546, 20.150481], [5.076012, 1.731143, 20.92896], [3.621006, 4.187809, 21.557676], [5.070546, 6.622085, 22.176784], [3.622676, 1.183081, 0.446825], [5.073488, 3.583433, 1.080068], [3.611067, 6.045318, 1.691916], [5.072308, 8.47082, 2.451177], [3.597412, 2.109949, 3.278102], [5.076751, 4.628284, 3.709224], [3.623209, 6.952251, 4.367563], [5.057769, 2.689651, 5.596703], [5.075229, 7.52346, 16.375958], [3.623698, 1.284265, 15.783706], [5.07491, 3.659718, 15.050507], [3.623539, 6.088568, 14.305999], [5.075332, -0.175709, 13.674241], [3.62337, 2.235689, 13.003225], [5.072659, 4.651073, 12.273185], [3.623108, 7.077333, 11.593732], [5.075169, 0.787825, 10.942719], [3.620574, 3.212556, 10.241323], [5.065857, 5.621548, 9.522405], [3.623184, 8.052102, 8.858263], [5.075849, 1.767047, 8.241624], [3.592369, 4.195186, 7.427169], [5.071988, 6.587581, 6.785271], [3.603491, 0.364574, 6.110895], [6.527115, 5.166739, 16.990952], [7.98016, 0.847767, 18.215519], [6.527115, 3.182917, 18.871914], [7.980399, 5.657989, 19.416031], [6.527115, -0.671945, 20.143005], [7.978218, 1.731143, 20.92896], [6.527115, 4.191233, 21.538157], [7.983684, 6.622085, 22.176784], [6.527115, 1.168512, 0.427221], [7.980742, 3.583433, 1.080068], [6.527115, 6.063643, 1.664603], [7.981922, 8.47082, 2.451177], [6.527115, 2.132184, 3.200999], [7.977479, 4.628284, 3.709224], [6.527115, 6.964592, 4.367173], [7.996461, 2.689651, 5.596703], [7.979001, 7.52346, 16.375958], [6.527115, 1.284438, 15.786669], [7.97932, 3.659718, 15.050507], [6.527115, 6.086449, 14.306306], [7.978898, -0.175709, 13.674241], [6.527115, 2.234907, 13.012728], [7.981571, 4.651073, 12.273185], [6.527115, 7.07104, 11.599096], [7.979061, 0.787825, 10.942719], [6.527115, 3.211636, 10.26471], [7.988373, 5.621548, 9.522405], [6.527115, 8.035095, 8.873972], [7.978381, 1.767047, 8.241624], [6.527115, 4.204932, 7.498362], [7.982242, 6.587581, 6.785271], [6.527115, 0.331535, 6.159574]]}, "relaxed_by_dft_angstrom": {"symbols": ["Ag", "Ag", "Ag", "Ag", "Ag", "Ag", "Ag", "Ag", "Ag", "Ag", "Ag", "Ag", "Ag", "Ag", "Ag", "Cu", "Ag", "Ag", "Ag", "Ag", "Ag", "Ag", "Ag", "Ag", "Ag", "Ag", "Ag", "Ag", "Ag", "Ag", "Ag", "Ag", "Ag", "Ag", "Ag", "Ag", "Ag", "Ag", "Ag", "Ag", "Ag", "Ag", "Ag", "Ag", "Ag", "Ag", "Ag", "Ag", "Ag", "Ag", "Ag", "Ag", "Ag", "Ag", "Ag", "Ag", "Ag", "Ag", "Ag", "Ag", "Ag", "Ag", "Ag", "Ag", "Ag", "Ag", "Ag", "Ag", "Ag", "Ag", "Ag", "Ag", "Ag", "Ag", "Ag", "Ag", "Ag", "Ag", "Ag", "Ag", "Ag", "Ag", "Ag", "Ag", "Ag", "Ag", "Ag", "Ag", "Ag", "Ag", "Ag", "Ag", "Ag", "Ag", "Ag", "Ag"], "cell": [[8.707596, 0.0, 0.0], [0.0, 8.707596, 0.0], [0.0, -0.87076, 22.539511]], "positions": [[0.723991, 5.163991, 16.992414], [2.173317, 0.851737, 18.220303], [0.723198, 3.185489, 18.884442], [2.173317, 5.658304, 19.422448], [0.723916, -0.665546, 20.150481], [2.173317, 1.737729, 20.948654], [0.725628, 4.187809, 21.557676], [2.173317, 6.625243, 22.183326], [0.723959, 1.183081, 0.446825], [2.173317, 3.590961, 1.142853], [0.735567, 6.045318, 1.691916], [2.173317, 8.461741, 2.450251], [0.749222, 2.109949, 3.278102], [2.173317, 4.55814, 3.900631], [0.723425, 6.952251, 4.367563], [2.173317, 2.606631, 5.628581], [2.173317, 7.526231, 16.376631], [0.722936, 1.284265, 15.783706], [2.173317, 3.659963, 15.046414], [0.723095, 6.088568, 14.305999], [2.173317, -0.173678, 13.668535], [0.723264, 2.235689, 13.003225], [2.173317, 4.653109, 12.267166], [0.723526, 7.077333, 11.593732], [2.173317, 0.795483, 10.923815], [0.72606, 3.212556, 10.241323], [2.173317, 5.627822, 9.515829], [0.72345, 8.052102, 8.858263], [2.173317, 1.782905, 8.186663], [0.754265, 4.195186, 7.427169], [2.173317, 6.6053, 6.781046], [0.743143, 0.364574, 6.110895], [3.622643, 5.163991, 16.992414], [5.07407, 0.847767, 18.215519], [3.623436, 3.185489, 18.884442], [5.073831, 5.657989, 19.416031], [3.622718, -0.665546, 20.150481], [5.076012, 1.731143, 20.92896], [3.621006, 4.187809, 21.557676], [5.070546, 6.622085, 22.176784], [3.622676, 1.183081, 0.446825], [5.073488, 3.583433, 1.080068], [3.611067, 6.045318, 1.691916], [5.072308, 8.47082, 2.451177], [3.597412, 2.109949, 3.278102], [5.076751, 4.628284, 3.709224], [3.623209, 6.952251, 4.367563], [5.057769, 2.689651, 5.596703], [5.075229, 7.52346, 16.375958], [3.623698, 1.284265, 15.783706], [5.07491, 3.659718, 15.050507], [3.623539, 6.088568, 14.305999], [5.075332, -0.175709, 13.674241], [3.62337, 2.235689, 13.003225], [5.072659, 4.651073, 12.273185], [3.623108, 7.077333, 11.593732], [5.075169, 0.787825, 10.942719], [3.620574, 3.212556, 10.241323], [5.065857, 5.621548, 9.522405], [3.623184, 8.052102, 8.858263], [5.075849, 1.767047, 8.241624], [3.592369, 4.195186, 7.427169], [5.071988, 6.587581, 6.785271], [3.603491, 0.364574, 6.110895], [6.527115, 5.166739, 16.990952], [7.98016, 0.847767, 18.215519], [6.527115, 3.182917, 18.871914], [7.980399, 5.657989, 19.416031], [6.527115, -0.671945, 20.143005], [7.978218, 1.731143, 20.92896], [6.527115, 4.191233, 21.538157], [7.983684, 6.622085, 22.176784], [6.527115, 1.168512, 0.427221], [7.980742, 3.583433, 1.080068], [6.527115, 6.063643, 1.664603], [7.981922, 8.47082, 2.451177], [6.527115, 2.132184, 3.200999], [7.977479, 4.628284, 3.709224], [6.527115, 6.964592, 4.367173], [7.996461, 2.689651, 5.596703], [7.979001, 7.52346, 16.375958], [6.527115, 1.284438, 15.786669], [7.97932, 3.659718, 15.050507], [6.527115, 6.086449, 14.306306], [7.978898, -0.175709, 13.674241], [6.527115, 2.234907, 13.012728], [7.981571, 4.651073, 12.273185], [6.527115, 7.07104, 11.599096], [7.979061, 0.787825, 10.942719], [6.527115, 3.211636, 10.26471], [7.988373, 5.621548, 9.522405], [6.527115, 8.035095, 8.873972], [7.978381, 1.767047, 8.241624], [6.527115, 4.204932, 7.498362], [7.982242, 6.587581, 6.785271], [6.527115, 0.331535, 6.159574]]}}, {"cell": "Σ9(221) tilt boundary with one Cu", "site": "in place of one Ag, 0.2 Å from site 2, with like sites only 2.90 Å apart, 10 neighbours at 2.64–2.87 Å and the next at 3.85", "energy_from_the_grain_eV": -0.038, "k_mesh": [4, 4, 2], "energy_eV": -729000.8754193154, "stress_GPa": [[1.2001, -0.0, -0.0], [-0.0, 0.2287, -0.1438], [-0.0, -0.1438, 0.1397]], "total_site_moment_bohr_magnetons": 0.0, "start_made_by": "relaxation in the learned potential PET-OMat", "start_angstrom": {"symbols": ["Ag", "Ag", "Ag", "Ag", "Ag", "Ag", "Ag", "Ag", "Ag", "Ag", "Ag", "Ag", "Ag", "Ag", "Ag", "Ag", "Ag", "Ag", "Ag", "Ag", "Ag", "Ag", "Ag", "Ag", "Ag", "Ag", "Ag", "Ag", "Ag", "Ag", "Ag", "Ag", "Ag", "Ag", "Ag", "Ag", "Ag", "Ag", "Ag", "Ag", "Ag", "Ag", "Ag", "Ag", "Ag", "Ag", "Ag", "Ag", "Ag", "Ag", "Ag", "Ag", "Ag", "Ag", "Ag", "Ag", "Ag", "Ag", "Ag", "Ag", "Ag", "Ag", "Ag", "Ag", "Ag", "Ag", "Cu", "Ag", "Ag", "Ag", "Ag", "Ag", "Ag", "Ag", "Ag", "Ag", "Ag", "Ag", "Ag", "Ag", "Ag", "Ag", "Ag", "Ag", "Ag", "Ag", "Ag", "Ag", "Ag", "Ag", "Ag", "Ag", "Ag", "Ag", "Ag", "Ag"], "cell": [[8.707596, 0.0, 0.0], [0.0, 8.707596, 0.0], [0.0, -0.87076, 22.539511]], "positions": [[0.725672, 5.138602, 16.973465], [2.173317, 0.943497, 18.188263], [0.684067, 3.239812, 18.899528], [2.173317, 5.705533, 19.381328], [0.709616, -0.617658, 20.064011], [2.173317, 1.773174, 20.904072], [0.727662, 4.24576, 21.533208], [2.173317, 6.685805, 22.120042], [0.718725, 1.21887, 0.384731], [2.173317, 3.636315, 1.050316], [0.723106, 6.111457, 1.647168], [2.173317, 8.513575, 2.413118], [0.721375, 2.176379, 3.162946], [2.173317, 4.659353, 3.710811], [0.721918, 7.002278, 4.34767], [2.173317, 2.665267, 5.58143], [2.173317, 7.512654, 16.443008], [0.717036, 1.227481, 15.76975], [2.173317, 3.610361, 15.056789], [0.719618, 6.068668, 14.343741], [2.173317, -0.221458, 13.694601], [0.72033, 2.184064, 13.016062], [2.173317, 4.616259, 12.311244], [0.722144, 7.033854, 11.627085], [2.173317, 0.742503, 10.954548], [0.720813, 3.175909, 10.291396], [2.173317, 5.590694, 9.557519], [0.722012, 7.995627, 8.886744], [2.173317, 1.740763, 8.261749], [0.721302, 4.170103, 7.519039], [2.173317, 6.539552, 6.773279], [0.721862, 0.30787, 6.1967], [3.620962, 5.138602, 16.973465], [5.116728, 1.001389, 18.184956], [3.662567, 3.239812, 18.899528], [5.090427, 5.667069, 19.38984], [3.637018, -0.617658, 20.064011], [5.091397, 1.78398, 20.897676], [3.618973, 4.24576, 21.533208], [5.076117, 6.676188, 22.123158], [3.627909, 1.21887, 0.384731], [5.076899, 3.639111, 1.045733], [3.623528, 6.111457, 1.647168], [5.075878, 8.510606, 2.412729], [3.625259, 2.176379, 3.162946], [5.076153, 4.658294, 3.707212], [3.624716, 7.002278, 4.34767], [5.076515, 2.665642, 5.582086], [5.096502, 7.487297, 16.510687], [3.629598, 1.227481, 15.76975], [5.070602, 3.60654, 15.055912], [3.627016, 6.068668, 14.343741], [5.077402, -0.237697, 13.710944], [3.626304, 2.184064, 13.016062], [5.078834, 4.619538, 12.318316], [3.62449, 7.033854, 11.627085], [5.076307, 0.737273, 10.959809], [3.625821, 3.175909, 10.291396], [5.077005, 5.591737, 9.562176], [3.624623, 7.995627, 8.886744], [5.076087, 1.738865, 8.263003], [3.625332, 4.170103, 7.519039], [5.076334, 6.540053, 6.774939], [3.624772, 0.30787, 6.1967], [6.527115, 4.978335, 17.058426], [7.937502, 1.001389, 18.184956], [6.527115, 3.22448, 19.031552], [7.963804, 5.667069, 19.38984], [6.527115, -0.632725, 20.066266], [7.962833, 1.78398, 20.897676], [6.527115, 4.23652, 21.506577], [7.978114, 6.676188, 22.123158], [6.527115, 1.214296, 0.388068], [7.977331, 3.639111, 1.045733], [6.527115, 6.107745, 1.639717], [7.978352, 8.510606, 2.412729], [6.527115, 2.175151, 3.163036], [7.978077, 4.658294, 3.707212], [6.527115, 7.001415, 4.345944], [7.977716, 2.665642, 5.582086], [7.957728, 7.487297, 16.510687], [6.527115, 1.224541, 15.746624], [7.983628, 3.60654, 15.055912], [6.527115, 6.047248, 14.401066], [7.976829, -0.237697, 13.710944], [6.527115, 2.182681, 13.013771], [7.975396, 4.619538, 12.318316], [6.527115, 7.029104, 11.645528], [7.977923, 0.737273, 10.959809], [6.527115, 3.174652, 10.292535], [7.977225, 5.591737, 9.562176], [6.527115, 7.994238, 8.891666], [7.978143, 1.738865, 8.263003], [6.527115, 4.169918, 7.521178], [7.977896, 6.540053, 6.774939], [6.527115, 0.306822, 6.197873]]}, "relaxed_by_dft_angstrom": {"symbols": ["Ag", "Ag", "Ag", "Ag", "Ag", "Ag", "Ag", "Ag", "Ag", "Ag", "Ag", "Ag", "Ag", "Ag", "Ag", "Ag", "Ag", "Ag", "Ag", "Ag", "Ag", "Ag", "Ag", "Ag", "Ag", "Ag", "Ag", "Ag", "Ag", "Ag", "Ag", "Ag", "Ag", "Ag", "Ag", "Ag", "Ag", "Ag", "Ag", "Ag", "Ag", "Ag", "Ag", "Ag", "Ag", "Ag", "Ag", "Ag", "Ag", "Ag", "Ag", "Ag", "Ag", "Ag", "Ag", "Ag", "Ag", "Ag", "Ag", "Ag", "Ag", "Ag", "Ag", "Ag", "Ag", "Ag", "Cu", "Ag", "Ag", "Ag", "Ag", "Ag", "Ag", "Ag", "Ag", "Ag", "Ag", "Ag", "Ag", "Ag", "Ag", "Ag", "Ag", "Ag", "Ag", "Ag", "Ag", "Ag", "Ag", "Ag", "Ag", "Ag", "Ag", "Ag", "Ag", "Ag"], "cell": [[8.707596, 0.0, 0.0], [0.0, 8.707596, 0.0], [0.0, -0.87076, 22.539511]], "positions": [[0.725672, 5.138602, 16.973465], [2.173317, 0.943497, 18.188263], [0.684067, 3.239812, 18.899528], [2.173317, 5.705533, 19.381328], [0.709616, -0.617658, 20.064011], [2.173317, 1.773174, 20.904072], [0.727662, 4.24576, 21.533208], [2.173317, 6.685805, 22.120042], [0.718725, 1.21887, 0.384731], [2.173317, 3.636315, 1.050316], [0.723106, 6.111457, 1.647168], [2.173317, 8.513575, 2.413118], [0.721375, 2.176379, 3.162946], [2.173317, 4.659353, 3.710811], [0.721918, 7.002278, 4.34767], [2.173317, 2.665267, 5.58143], [2.173317, 7.512654, 16.443008], [0.717036, 1.227481, 15.76975], [2.173317, 3.610361, 15.056789], [0.719618, 6.068668, 14.343741], [2.173317, -0.221458, 13.694601], [0.72033, 2.184064, 13.016062], [2.173317, 4.616259, 12.311244], [0.722144, 7.033854, 11.627085], [2.173317, 0.742503, 10.954548], [0.720813, 3.175909, 10.291396], [2.173317, 5.590694, 9.557519], [0.722012, 7.995627, 8.886744], [2.173317, 1.740763, 8.261749], [0.721302, 4.170103, 7.519039], [2.173317, 6.539552, 6.773279], [0.721862, 0.30787, 6.1967], [3.620962, 5.138602, 16.973465], [5.116728, 1.001389, 18.184956], [3.662567, 3.239812, 18.899528], [5.090427, 5.667069, 19.38984], [3.637018, -0.617658, 20.064011], [5.091397, 1.78398, 20.897676], [3.618973, 4.24576, 21.533208], [5.076117, 6.676188, 22.123158], [3.627909, 1.21887, 0.384731], [5.076899, 3.639111, 1.045733], [3.623528, 6.111457, 1.647168], [5.075878, 8.510606, 2.412729], [3.625259, 2.176379, 3.162946], [5.076153, 4.658294, 3.707212], [3.624716, 7.002278, 4.34767], [5.076515, 2.665642, 5.582086], [5.096502, 7.487297, 16.510687], [3.629598, 1.227481, 15.76975], [5.070602, 3.60654, 15.055912], [3.627016, 6.068668, 14.343741], [5.077402, -0.237697, 13.710944], [3.626304, 2.184064, 13.016062], [5.078834, 4.619538, 12.318316], [3.62449, 7.033854, 11.627085], [5.076307, 0.737273, 10.959809], [3.625821, 3.175909, 10.291396], [5.077005, 5.591737, 9.562176], [3.624623, 7.995627, 8.886744], [5.076087, 1.738865, 8.263003], [3.625332, 4.170103, 7.519039], [5.076334, 6.540053, 6.774939], [3.624772, 0.30787, 6.1967], [6.527115, 4.978335, 17.058426], [7.937502, 1.001389, 18.184956], [6.527115, 3.22448, 19.031552], [7.963804, 5.667069, 19.38984], [6.527115, -0.632725, 20.066266], [7.962833, 1.78398, 20.897676], [6.527115, 4.23652, 21.506577], [7.978114, 6.676188, 22.123158], [6.527115, 1.214296, 0.388068], [7.977331, 3.639111, 1.045733], [6.527115, 6.107745, 1.639717], [7.978352, 8.510606, 2.412729], [6.527115, 2.175151, 3.163036], [7.978077, 4.658294, 3.707212], [6.527115, 7.001415, 4.345944], [7.977716, 2.665642, 5.582086], [7.957728, 7.487297, 16.510687], [6.527115, 1.224541, 15.746624], [7.983628, 3.60654, 15.055912], [6.527115, 6.047248, 14.401066], [7.976829, -0.237697, 13.710944], [6.527115, 2.182681, 13.013771], [7.975396, 4.619538, 12.318316], [6.527115, 7.029104, 11.645528], [7.977923, 0.737273, 10.959809], [6.527115, 3.174652, 10.292535], [7.977225, 5.591737, 9.562176], [6.527115, 7.994238, 8.891666], [7.978143, 1.738865, 8.263003], [6.527115, 4.169918, 7.521178], [7.977896, 6.540053, 6.774939], [6.527115, 0.306822, 6.197873]]}}, {"cell": "Σ9(221) tilt boundary with one Cu", "site": "in place of one Ag, 0.0 Å from site 8, with like sites only 2.90 Å apart, 12 neighbours at 2.76–2.88 Å and the next at 4.04", "energy_from_the_grain_eV": -0.012, "k_mesh": [4, 4, 2], "energy_eV": -729000.8500986563, "stress_GPa": [[1.2132, -0.0, -0.0], [-0.0, 0.1373, 0.0295], [-0.0, 0.0295, 0.1357]], "total_site_moment_bohr_magnetons": 0.0, "start_made_by": "relaxation in the learned potential PET-OMat", "start_angstrom": {"symbols": ["Ag", "Ag", "Ag", "Ag", "Ag", "Ag", "Ag", "Ag", "Ag", "Ag", "Ag", "Ag", "Ag", "Ag", "Ag", "Ag", "Ag", "Ag", "Ag", "Ag", "Ag", "Ag", "Ag", "Ag", "Ag", "Ag", "Ag", "Ag", "Ag", "Ag", "Ag", "Ag", "Ag", "Ag", "Ag", "Ag", "Ag", "Ag", "Ag", "Ag", "Ag", "Ag", "Ag", "Ag", "Ag", "Ag", "Ag", "Ag", "Ag", "Ag", "Ag", "Ag", "Ag", "Ag", "Ag", "Ag", "Ag", "Ag", "Ag", "Ag", "Ag", "Ag", "Ag", "Ag", "Ag", "Ag", "Ag", "Ag", "Ag", "Ag", "Ag", "Ag", "Ag", "Ag", "Ag", "Ag", "Ag", "Ag", "Ag", "Ag", "Ag", "Ag", "Ag", "Ag", "Ag", "Ag", "Ag", "Ag", "Ag", "Ag", "Ag", "Ag", "Cu", "Ag", "Ag", "Ag"], "cell": [[8.707596, 0.0, 0.0], [0.0, 8.707596, 0.0], [0.0, -0.87076, 22.539511]], "positions": [[0.720769, 5.164125, 16.979889], [2.171856, 0.860874, 18.207932], [0.721378, 3.196657, 18.870711], [2.172632, 5.677164, 19.398875], [0.721781, -0.650387, 20.13768], [2.172934, 1.753736, 20.919553], [0.721209, 4.218413, 21.532903], [2.172207, 6.64479, 22.165534], [0.722108, 1.200971, 0.421646], [2.172313, 3.624502, 1.063522], [0.719169, 6.085683, 1.677476], [2.174142, 8.496102, 2.443079], [0.716352, 2.163826, 3.192356], [2.170465, 4.648165, 3.730429], [0.72307, 7.002004, 4.374217], [2.174734, 2.6499, 5.589369], [2.173586, 7.52177, 16.382193], [0.721256, 1.278798, 15.777153], [2.170789, 3.650941, 15.04655], [0.721664, 6.081389, 14.303686], [2.173728, -0.186769, 13.682618], [0.719066, 2.220156, 13.000787], [2.167252, 4.629879, 12.271009], [0.720424, 7.066523, 11.606386], [2.17794, 0.766832, 10.95758], [0.699074, 3.168664, 10.237392], [2.166649, 5.607159, 9.542687], [0.703374, 8.042333, 8.882241], [2.140528, 1.738487, 8.260208], [0.707476, 4.134755, 7.532702], [2.167579, 6.533671, 6.792322], [0.70158, 0.307927, 6.24009], [3.624583, 5.161735, 16.980694], [5.07731, 0.860874, 18.207932], [3.624583, 3.194952, 18.870388], [5.076534, 5.677164, 19.398875], [3.624583, -0.651825, 20.134868], [5.076232, 1.753736, 20.919553], [3.624583, 4.219193, 21.52923], [5.076959, 6.64479, 22.165534], [3.624583, 1.197777, 0.416021], [5.076853, 3.624502, 1.063522], [3.624583, 6.087282, 1.669127], [5.075024, 8.496102, 2.443079], [3.624583, 2.167523, 3.175941], [5.078701, 4.648165, 3.730429], [3.624583, 6.984489, 4.37122], [5.074432, 2.6499, 5.589369], [5.07558, 7.52177, 16.382193], [3.624583, 1.280777, 15.78379], [5.078377, 3.650941, 15.04655], [3.624583, 6.075565, 14.306585], [5.075438, -0.186769, 13.682618], [3.624583, 2.223253, 13.014958], [5.081914, 4.629879, 12.271009], [3.624583, 7.052195, 11.611168], [5.071226, 0.766832, 10.95758], [3.624583, 3.185683, 10.264577], [5.082517, 5.607159, 9.542687], [3.624583, 8.013033, 8.888269], [5.108638, 1.738487, 8.260208], [3.624583, 4.162486, 7.516688], [5.081587, 6.533671, 6.792322], [3.624583, 0.299032, 6.209215], [6.528397, 5.164125, 16.979889], [7.978381, 0.860336, 18.207259], [6.527788, 3.196657, 18.870711], [7.978381, 5.678645, 19.39988], [6.527385, -0.650387, 20.13768], [7.978381, 1.754326, 20.923044], [6.527957, 4.218413, 21.532903], [7.978381, 6.645329, 22.166657], [6.527058, 1.200971, 0.421646], [7.978381, 3.626694, 1.075614], [6.529997, 6.085683, 1.677476], [7.978381, 8.496183, 2.44112], [6.532814, 2.163826, 3.192356], [7.978381, 4.641069, 3.765532], [6.526096, 7.002004, 4.374217], [7.978381, 2.633032, 5.641576], [7.978381, 7.524765, 16.375163], [6.52791, 1.278798, 15.777153], [7.978381, 3.651664, 15.043334], [6.527502, 6.081389, 14.303686], [7.978381, -0.180608, 13.665046], [6.5301, 2.220156, 13.000787], [7.978381, 4.634961, 12.271439], [6.528742, 7.066523, 11.606386], [7.978381, 0.785702, 10.89851], [6.550092, 3.168664, 10.237392], [7.978381, 5.620029, 9.545215], [6.545792, 8.042333, 8.882241], [7.978381, 1.742028, 8.251492], [6.54169, 4.134755, 7.532702], [7.978381, 6.512803, 6.781616], [6.547586, 0.307927, 6.24009]]}, "relaxed_by_dft_angstrom": {"symbols": ["Ag", "Ag", "Ag", "Ag", "Ag", "Ag", "Ag", "Ag", "Ag", "Ag", "Ag", "Ag", "Ag", "Ag", "Ag", "Ag", "Ag", "Ag", "Ag", "Ag", "Ag", "Ag", "Ag", "Ag", "Ag", "Ag", "Ag", "Ag", "Ag", "Ag", "Ag", "Ag", "Ag", "Ag", "Ag", "Ag", "Ag", "Ag", "Ag", "Ag", "Ag", "Ag", "Ag", "Ag", "Ag", "Ag", "Ag", "Ag", "Ag", "Ag", "Ag", "Ag", "Ag", "Ag", "Ag", "Ag", "Ag", "Ag", "Ag", "Ag", "Ag", "Ag", "Ag", "Ag", "Ag", "Ag", "Ag", "Ag", "Ag", "Ag", "Ag", "Ag", "Ag", "Ag", "Ag", "Ag", "Ag", "Ag", "Ag", "Ag", "Ag", "Ag", "Ag", "Ag", "Ag", "Ag", "Ag", "Ag", "Ag", "Ag", "Ag", "Ag", "Cu", "Ag", "Ag", "Ag"], "cell": [[8.707596, 0.0, 0.0], [0.0, 8.707596, 0.0], [0.0, -0.87076, 22.539511]], "positions": [[0.720769, 5.164125, 16.979889], [2.171856, 0.860874, 18.207932], [0.721378, 3.196657, 18.870711], [2.172632, 5.677164, 19.398875], [0.721781, -0.650387, 20.13768], [2.172934, 1.753736, 20.919553], [0.721209, 4.218413, 21.532903], [2.172207, 6.64479, 22.165534], [0.722108, 1.200971, 0.421646], [2.172313, 3.624502, 1.063522], [0.719169, 6.085683, 1.677476], [2.174142, 8.496102, 2.443079], [0.716352, 2.163826, 3.192356], [2.170465, 4.648165, 3.730429], [0.72307, 7.002004, 4.374217], [2.174734, 2.6499, 5.589369], [2.173586, 7.52177, 16.382193], [0.721256, 1.278798, 15.777153], [2.170789, 3.650941, 15.04655], [0.721664, 6.081389, 14.303686], [2.173728, -0.186769, 13.682618], [0.719066, 2.220156, 13.000787], [2.167252, 4.629879, 12.271009], [0.720424, 7.066523, 11.606386], [2.17794, 0.766832, 10.95758], [0.699074, 3.168664, 10.237392], [2.166649, 5.607159, 9.542687], [0.703374, 8.042333, 8.882241], [2.140528, 1.738487, 8.260208], [0.707476, 4.134755, 7.532702], [2.167579, 6.533671, 6.792322], [0.70158, 0.307927, 6.24009], [3.624583, 5.161735, 16.980694], [5.07731, 0.860874, 18.207932], [3.624583, 3.194952, 18.870388], [5.076534, 5.677164, 19.398875], [3.624583, -0.651825, 20.134868], [5.076232, 1.753736, 20.919553], [3.624583, 4.219193, 21.52923], [5.076959, 6.64479, 22.165534], [3.624583, 1.197777, 0.416021], [5.076853, 3.624502, 1.063522], [3.624583, 6.087282, 1.669127], [5.075024, 8.496102, 2.443079], [3.624583, 2.167523, 3.175941], [5.078701, 4.648165, 3.730429], [3.624583, 6.984489, 4.37122], [5.074432, 2.6499, 5.589369], [5.07558, 7.52177, 16.382193], [3.624583, 1.280777, 15.78379], [5.078377, 3.650941, 15.04655], [3.624583, 6.075565, 14.306585], [5.075438, -0.186769, 13.682618], [3.624583, 2.223253, 13.014958], [5.081914, 4.629879, 12.271009], [3.624583, 7.052195, 11.611168], [5.071226, 0.766832, 10.95758], [3.624583, 3.185683, 10.264577], [5.082517, 5.607159, 9.542687], [3.624583, 8.013033, 8.888269], [5.108638, 1.738487, 8.260208], [3.624583, 4.162486, 7.516688], [5.081587, 6.533671, 6.792322], [3.624583, 0.299032, 6.209215], [6.528397, 5.164125, 16.979889], [7.978381, 0.860336, 18.207259], [6.527788, 3.196657, 18.870711], [7.978381, 5.678645, 19.39988], [6.527385, -0.650387, 20.13768], [7.978381, 1.754326, 20.923044], [6.527957, 4.218413, 21.532903], [7.978381, 6.645329, 22.166657], [6.527058, 1.200971, 0.421646], [7.978381, 3.626694, 1.075614], [6.529997, 6.085683, 1.677476], [7.978381, 8.496183, 2.44112], [6.532814, 2.163826, 3.192356], [7.978381, 4.641069, 3.765532], [6.526096, 7.002004, 4.374217], [7.978381, 2.633032, 5.641576], [7.978381, 7.524765, 16.375163], [6.52791, 1.278798, 15.777153], [7.978381, 3.651664, 15.043334], [6.527502, 6.081389, 14.303686], [7.978381, -0.180608, 13.665046], [6.5301, 2.220156, 13.000787], [7.978381, 4.634961, 12.271439], [6.528742, 7.066523, 11.606386], [7.978381, 0.785702, 10.89851], [6.550092, 3.168664, 10.237392], [7.978381, 5.620029, 9.545215], [6.545792, 8.042333, 8.882241], [7.978381, 1.742028, 8.251492], [6.54169, 4.134755, 7.532702], [7.978381, 6.512803, 6.781616], [6.547586, 0.307927, 6.24009]]}}, {"cell": "Σ9(221) tilt boundary with one Cu", "site": "interstitial, with like sites only 2.89 Å apart, 8 neighbours at 2.45–2.63 Å and the next at 3.57", "energy_from_the_grain_eV": 0.061, "k_mesh": [4, 4, 2], "energy_eV": -736604.6758558676, "stress_GPa": [[0.5038, -0.0, -0.0], [-0.0, -0.7668, 0.027], [-0.0, 0.027, -1.1419]], "total_site_moment_bohr_magnetons": 0.0, "start_made_by": "relaxation in the learned potential PET-OMat", "start_angstrom": {"symbols": ["Ag", "Ag", "Ag", "Ag", "Ag", "Ag", "Ag", "Ag", "Ag", "Ag", "Ag", "Ag", "Ag", "Ag", "Ag", "Ag", "Ag", "Ag", "Ag", "Ag", "Ag", "Ag", "Ag", "Ag", "Ag", "Ag", "Ag", "Ag", "Ag", "Ag", "Ag", "Ag", "Ag", "Ag", "Ag", "Ag", "Ag", "Ag", "Ag", "Ag", "Ag", "Ag", "Ag", "Ag", "Ag", "Ag", "Ag", "Ag", "Ag", "Ag", "Ag", "Ag", "Ag", "Ag", "Ag", "Ag", "Ag", "Ag", "Ag", "Ag", "Ag", "Ag", "Ag", "Ag", "Ag", "Ag", "Ag", "Ag", "Ag", "Ag", "Ag", "Ag", "Ag", "Ag", "Ag", "Ag", "Ag", "Ag", "Ag", "Ag", "Ag", "Ag", "Ag", "Ag", "Ag", "Ag", "Ag", "Ag", "Ag", "Ag", "Ag", "Ag", "Ag", "Ag", "Ag", "Ag", "Cu"], "cell": [[8.707596, 0.0, 0.0], [0.0, 8.707596, 0.0], [0.0, -0.87076, 22.539511]], "positions": [[0.733891, 5.146435, 16.980851], [2.159784, 0.870455, 18.216521], [0.78769, 3.219087, 19.036637], [2.183266, 5.701568, 19.408778], [0.734676, -0.666012, 20.186487], [2.184589, 1.730236, 20.969692], [0.723039, 4.234685, 21.602299], [2.182304, 6.643578, 22.187234], [0.724073, 1.186744, 0.456595], [2.176611, 3.616073, 1.085252], [0.72256, 6.09196, 1.696543], [2.174882, 8.48609, 2.470681], [0.724002, 2.155563, 3.197155], [2.173179, 4.637815, 3.731315], [0.725252, 6.970249, 4.376683], [2.177671, 2.662858, 5.595078], [2.176157, 7.506574, 16.408953], [0.730079, 1.229639, 15.721998], [2.159881, 3.631518, 15.043145], [0.742029, 6.12331, 14.287393], [2.185669, -0.191544, 13.67533], [0.740097, 2.197037, 12.938479], [2.166392, 4.635149, 12.287715], [0.731935, 7.076842, 11.581414], [2.185287, 0.760214, 10.93093], [0.728406, 3.192382, 10.236639], [2.172672, 5.606112, 9.546224], [0.726681, 8.019629, 8.860547], [2.178469, 1.744658, 8.247137], [0.724328, 4.182881, 7.493231], [2.174582, 6.54868, 6.787452], [0.723685, 0.311773, 6.172473], [3.624113, 5.136412, 16.988773], [5.088441, 0.870455, 18.216521], [3.624113, 3.189534, 18.90102], [5.06496, 5.701568, 19.408778], [3.624113, -0.640285, 20.142364], [5.063637, 1.730236, 20.969692], [3.624113, 4.215377, 21.538365], [5.065922, 6.643578, 22.187234], [3.624113, 1.181139, 0.453607], [5.071614, 3.616073, 1.085252], [3.624113, 6.079077, 1.677328], [5.073343, 8.48609, 2.470681], [3.624113, 2.153654, 3.194357], [5.075047, 4.637815, 3.731315], [3.624113, 6.96532, 4.373892], [5.070555, 2.662858, 5.595078], [5.072068, 7.506574, 16.408953], [3.624113, 1.263623, 15.790224], [5.088345, 3.631518, 15.043145], [3.624113, 6.061903, 14.326258], [5.062557, -0.191544, 13.67533], [3.624113, 2.217608, 13.015826], [5.081834, 4.635149, 12.287715], [3.624113, 7.046456, 11.617557], [5.062939, 0.760214, 10.93093], [3.624113, 3.193185, 10.27963], [5.075554, 5.606112, 9.546224], [3.624113, 8.00549, 8.877125], [5.069757, 1.744658, 8.247137], [3.624113, 4.179995, 7.516605], [5.073644, 6.54868, 6.787452], [3.624113, 0.303438, 6.179557], [6.514335, 5.146435, 16.980851], [7.977911, 0.747923, 18.282179], [6.460536, 3.219087, 19.036637], [7.977911, 5.691583, 19.414816], [6.51355, -0.666012, 20.186487], [7.977911, 1.736609, 20.976197], [6.525187, 4.234685, 21.602299], [7.977911, 6.648616, 22.198284], [6.524153, 1.186744, 0.456595], [7.977911, 3.61497, 1.096903], [6.525665, 6.09196, 1.696543], [7.977911, 8.492961, 2.476614], [6.524224, 2.155563, 3.197155], [7.977911, 4.642914, 3.736409], [6.522974, 6.970249, 4.376683], [7.977911, 2.66261, 5.589007], [7.977911, 7.499831, 16.358088], [6.518147, 1.229639, 15.721998], [7.977911, 3.760511, 14.723155], [6.506197, 6.12331, 14.287393], [7.977911, -0.186933, 13.633466], [6.508129, 2.197037, 12.938479], [7.977911, 4.69135, 12.158874], [6.51629, 7.076842, 11.581414], [7.977911, 0.766308, 10.907479], [6.51982, 3.192382, 10.236639], [7.977911, 5.625439, 9.496147], [6.521544, 8.019629, 8.860547], [7.977911, 1.748354, 8.235075], [6.523898, 4.182881, 7.493231], [7.977911, 6.554222, 6.772679], [6.524541, 0.311773, 6.172473], [7.977911, 2.96136, 17.03415]]}, "relaxed_by_dft_angstrom": {"symbols": ["Ag", "Ag", "Ag", "Ag", "Ag", "Ag", "Ag", "Ag", "Ag", "Ag", "Ag", "Ag", "Ag", "Ag", "Ag", "Ag", "Ag", "Ag", "Ag", "Ag", "Ag", "Ag", "Ag", "Ag", "Ag", "Ag", "Ag", "Ag", "Ag", "Ag", "Ag", "Ag", "Ag", "Ag", "Ag", "Ag", "Ag", "Ag", "Ag", "Ag", "Ag", "Ag", "Ag", "Ag", "Ag", "Ag", "Ag", "Ag", "Ag", "Ag", "Ag", "Ag", "Ag", "Ag", "Ag", "Ag", "Ag", "Ag", "Ag", "Ag", "Ag", "Ag", "Ag", "Ag", "Ag", "Ag", "Ag", "Ag", "Ag", "Ag", "Ag", "Ag", "Ag", "Ag", "Ag", "Ag", "Ag", "Ag", "Ag", "Ag", "Ag", "Ag", "Ag", "Ag", "Ag", "Ag", "Ag", "Ag", "Ag", "Ag", "Ag", "Ag", "Ag", "Ag", "Ag", "Ag", "Cu"], "cell": [[8.707596, 0.0, 0.0], [0.0, 8.707596, 0.0], [0.0, -0.87076, 22.539511]], "positions": [[0.733891, 5.146435, 16.980851], [2.159784, 0.870455, 18.216521], [0.78769, 3.219087, 19.036637], [2.183266, 5.701568, 19.408778], [0.734676, -0.666012, 20.186487], [2.184589, 1.730236, 20.969692], [0.723039, 4.234685, 21.602299], [2.182304, 6.643578, 22.187234], [0.724073, 1.186744, 0.456595], [2.176611, 3.616073, 1.085252], [0.72256, 6.09196, 1.696543], [2.174882, 8.48609, 2.470681], [0.724002, 2.155563, 3.197155], [2.173179, 4.637815, 3.731315], [0.725252, 6.970249, 4.376683], [2.177671, 2.662858, 5.595078], [2.176157, 7.506574, 16.408953], [0.730079, 1.229639, 15.721998], [2.159881, 3.631518, 15.043145], [0.742029, 6.12331, 14.287393], [2.185669, -0.191544, 13.67533], [0.740097, 2.197037, 12.938479], [2.166392, 4.635149, 12.287715], [0.731935, 7.076842, 11.581414], [2.185287, 0.760214, 10.93093], [0.728406, 3.192382, 10.236639], [2.172672, 5.606112, 9.546224], [0.726681, 8.019629, 8.860547], [2.178469, 1.744658, 8.247137], [0.724328, 4.182881, 7.493231], [2.174582, 6.54868, 6.787452], [0.723685, 0.311773, 6.172473], [3.624113, 5.136412, 16.988773], [5.088441, 0.870455, 18.216521], [3.624113, 3.189534, 18.90102], [5.06496, 5.701568, 19.408778], [3.624113, -0.640285, 20.142364], [5.063637, 1.730236, 20.969692], [3.624113, 4.215377, 21.538365], [5.065922, 6.643578, 22.187234], [3.624113, 1.181139, 0.453607], [5.071614, 3.616073, 1.085252], [3.624113, 6.079077, 1.677328], [5.073343, 8.48609, 2.470681], [3.624113, 2.153654, 3.194357], [5.075047, 4.637815, 3.731315], [3.624113, 6.96532, 4.373892], [5.070555, 2.662858, 5.595078], [5.072068, 7.506574, 16.408953], [3.624113, 1.263623, 15.790224], [5.088345, 3.631518, 15.043145], [3.624113, 6.061903, 14.326258], [5.062557, -0.191544, 13.67533], [3.624113, 2.217608, 13.015826], [5.081834, 4.635149, 12.287715], [3.624113, 7.046456, 11.617557], [5.062939, 0.760214, 10.93093], [3.624113, 3.193185, 10.27963], [5.075554, 5.606112, 9.546224], [3.624113, 8.00549, 8.877125], [5.069757, 1.744658, 8.247137], [3.624113, 4.179995, 7.516605], [5.073644, 6.54868, 6.787452], [3.624113, 0.303438, 6.179557], [6.514335, 5.146435, 16.980851], [7.977911, 0.747923, 18.282179], [6.460536, 3.219087, 19.036637], [7.977911, 5.691583, 19.414816], [6.51355, -0.666012, 20.186487], [7.977911, 1.736609, 20.976197], [6.525187, 4.234685, 21.602299], [7.977911, 6.648616, 22.198284], [6.524153, 1.186744, 0.456595], [7.977911, 3.61497, 1.096903], [6.525665, 6.09196, 1.696543], [7.977911, 8.492961, 2.476614], [6.524224, 2.155563, 3.197155], [7.977911, 4.642914, 3.736409], [6.522974, 6.970249, 4.376683], [7.977911, 2.66261, 5.589007], [7.977911, 7.499831, 16.358088], [6.518147, 1.229639, 15.721998], [7.977911, 3.760511, 14.723155], [6.506197, 6.12331, 14.287393], [7.977911, -0.186933, 13.633466], [6.508129, 2.197037, 12.938479], [7.977911, 4.69135, 12.158874], [6.51629, 7.076842, 11.581414], [7.977911, 0.766308, 10.907479], [6.51982, 3.192382, 10.236639], [7.977911, 5.625439, 9.496147], [6.521544, 8.019629, 8.860547], [7.977911, 1.748354, 8.235075], [6.523898, 4.182881, 7.493231], [7.977911, 6.554222, 6.772679], [6.524541, 0.311773, 6.172473], [7.977911, 2.96136, 17.03415]]}}, {"cell": "clean Σ5(100) twist boundary", "dft_version": "0.2.0", "k_mesh": [4, 4, 2], "energy_eV": -760389.0121489483, "stress_GPa": [[1.06, -0.0286, 0.0035], [-0.0286, 1.1029, 0.0017], [0.0035, 0.0017, 0.3469]], "total_site_moment_bohr_magnetons": 0.0, "start_made_by": "relaxation in the learned potential PET-OMat", "start_angstrom": {"symbols": ["Ag", "Ag", "Ag", "Ag", "Ag", "Ag", "Ag", "Ag", "Ag", "Ag", "Ag", "Ag", "Ag", "Ag", "Ag", "Ag", "Ag", "Ag", "Ag", "Ag", "Ag", "Ag", "Ag", "Ag", "Ag", "Ag", "Ag", "Ag", "Ag", "Ag", "Ag", "Ag", "Ag", "Ag", "Ag", "Ag", "Ag", "Ag", "Ag", "Ag", "Ag", "Ag", "Ag", "Ag", "Ag", "Ag", "Ag", "Ag", "Ag", "Ag", "Ag", "Ag", "Ag", "Ag", "Ag", "Ag", "Ag", "Ag", "Ag", "Ag", "Ag", "Ag", "Ag", "Ag", "Ag", "Ag", "Ag", "Ag", "Ag", "Ag", "Ag", "Ag", "Ag", "Ag", "Ag", "Ag", "Ag", "Ag", "Ag", "Ag", "Ag", "Ag", "Ag", "Ag", "Ag", "Ag", "Ag", "Ag", "Ag", "Ag", "Ag", "Ag", "Ag", "Ag", "Ag", "Ag", "Ag", "Ag", "Ag", "Ag"], "cell": [[8.707596, -2.902532, 0.0], [2.902532, 8.707596, 0.0], [2.322026, 1.161013, 21.199068]], "positions": [[11.021211, 4.079211, 16.88076], [5.206446, 4.1582, 17.155065], [5.296016, 6.994522, 17.153913], [2.237293, 1.16633, 17.154943], [11.03289, 1.100667, 17.155405], [12.455213, 5.500447, 19.139728], [6.668747, 5.534104, 19.210138], [9.589259, 2.657854, 19.149111], [3.795747, 2.606174, 19.139265], [3.732892, 5.552141, 19.139755], [-0.008127, 0.016319, 0.010571], [8.709951, 0.014754, 0.010355], [8.705249, 2.922838, 0.026208], [5.210651, 4.075877, 21.194002], [2.883923, 5.822948, 0.010787], [1.460686, 1.498269, 2.080482], [10.183007, 1.446574, 2.080454], [10.120153, 4.392542, 2.080945], [4.32664, 4.340861, 2.071099], [7.247153, 1.464612, 2.010072], [2.894688, 2.919504, 4.33945], [2.883009, 5.898048, 4.064805], [11.678606, 5.832385, 4.065267], [8.619883, 0.004194, 4.066297], [8.709453, 2.840515, 4.065145], [4.288993, 7.327638, 14.664679], [9.570921, -0.274099, 14.938984], [9.044216, 3.734495, 14.664339], [11.366513, 2.102775, 14.664801], [4.868726, 3.152712, 14.665831], [9.279566, 1.719918, 12.680479], [2.859581, 2.92118, 12.670633], [11.018485, 4.080808, 12.609606], [4.670999, 5.236505, 12.680016], [12.765568, 6.440314, 12.679989], [11.311748, 2.048092, 10.610105], [4.931215, 3.218429, 10.609889], [4.352328, 7.274881, 10.625742], [9.563571, -0.276166, 10.594468], [8.984685, 3.780286, 10.610321], [4.636334, 5.278797, 8.539731], [1.150331, 0.558401, 8.540221], [9.2449, 1.762211, 8.540194], [2.897414, 2.917907, 8.610604], [11.056318, 4.077535, 8.549577], [9.626907, -0.328923, 6.555531], [9.047174, 3.846004, 6.554378], [2.549387, 4.89594, 6.555409], [4.871683, 3.26422, 6.555871], [4.344979, 7.272814, 6.281226], [5.216147, 1.176679, 16.88076], [11.01151, 7.060732, 17.155065], [8.198548, 1.189458, 17.153913], [8.042357, 4.068862, 17.154943], [8.130358, 6.905731, 17.155405], [6.650149, 2.597915, 19.139728], [9.571279, -0.27096, 19.210138], [6.686728, 8.462918, 19.149111], [9.600811, 5.508705, 19.139265], [6.635424, -0.252923, 19.139755], [5.796937, 2.918851, 0.010571], [5.807419, 5.819818, 0.010355], [2.900185, 0.020306, 0.026208], [11.015715, 6.978409, 21.194002], [5.786455, 0.017884, 0.010787], [7.26575, 4.400801, 2.080482], [7.280476, 7.251638, 2.080454], [4.315089, 1.49001, 2.080945], [7.229172, -1.464203, 2.071099], [4.344621, 7.269675, 2.010072], [8.699752, 5.822036, 4.33945], [5.785541, 0.092984, 4.064805], [5.873543, 2.929853, 4.065267], [5.717351, 5.809258, 4.066297], [2.904389, -0.062016, 4.065145], [7.191525, 1.522574, 14.664679], [6.668389, 5.530965, 14.938984], [3.239152, 0.831964, 14.664339], [8.463981, 7.907839, 14.664801], [10.673789, 6.055243, 14.665831], [6.377034, 7.524982, 12.680479], [8.664645, 5.823712, 12.670633], [5.213421, 1.178276, 12.609606], [7.573531, -0.568559, 12.680016], [6.960504, 3.537782, 12.679989], [5.506684, -0.85444, 10.610105], [10.736278, 6.120961, 10.609889], [7.25486, 1.469817, 10.625742], [6.661039, 5.528898, 10.594468], [3.179621, 0.877754, 10.610321], [7.538866, -0.526266, 8.539731], [6.955395, 3.460933, 8.540221], [6.342368, 7.567275, 8.540194], [8.702478, 5.820439, 8.610604], [5.251254, 1.175003, 8.549577], [6.724375, 5.476141, 6.555531], [3.24211, 0.943472, 6.554378], [5.451919, -0.909124, 6.555409], [10.676747, 6.166752, 6.555871], [7.247511, 1.46775, 6.281226]]}, "relaxed_by_dft_angstrom": {"symbols": ["Ag", "Ag", "Ag", "Ag", "Ag", "Ag", "Ag", "Ag", "Ag", "Ag", "Ag", "Ag", "Ag", "Ag", "Ag", "Ag", "Ag", "Ag", "Ag", "Ag", "Ag", "Ag", "Ag", "Ag", "Ag", "Ag", "Ag", "Ag", "Ag", "Ag", "Ag", "Ag", "Ag", "Ag", "Ag", "Ag", "Ag", "Ag", "Ag", "Ag", "Ag", "Ag", "Ag", "Ag", "Ag", "Ag", "Ag", "Ag", "Ag", "Ag", "Ag", "Ag", "Ag", "Ag", "Ag", "Ag", "Ag", "Ag", "Ag", "Ag", "Ag", "Ag", "Ag", "Ag", "Ag", "Ag", "Ag", "Ag", "Ag", "Ag", "Ag", "Ag", "Ag", "Ag", "Ag", "Ag", "Ag", "Ag", "Ag", "Ag", "Ag", "Ag", "Ag", "Ag", "Ag", "Ag", "Ag", "Ag", "Ag", "Ag", "Ag", "Ag", "Ag", "Ag", "Ag", "Ag", "Ag", "Ag", "Ag", "Ag"], "cell": [[8.707596, -2.902532, 0.0], [2.902532, 8.707596, 0.0], [2.322026, 1.161013, 21.199068]], "positions": [[11.021211, 4.079211, 16.88076], [5.206446, 4.1582, 17.155065], [5.296016, 6.994522, 17.153913], [2.237293, 1.16633, 17.154943], [11.03289, 1.100667, 17.155405], [12.455213, 5.500447, 19.139728], [6.668747, 5.534104, 19.210138], [9.58926, 2.657854, 19.149111], [3.795747, 2.606173, 19.139265], [3.732892, 5.552141, 19.139755], [-0.008127, 0.016319, 0.010571], [8.709951, 0.014754, 0.010355], [8.705249, 2.922838, 0.026208], [5.210651, 4.075877, 21.194002], [2.883923, 5.822948, 0.010787], [1.460686, 1.498269, 2.080482], [10.183007, 1.446574, 2.080455], [10.120153, 4.392542, 2.080945], [4.32664, 4.340861, 2.071099], [7.247153, 1.464611, 2.010072], [2.894688, 2.919504, 4.33945], [2.883009, 5.898048, 4.064805], [11.678607, 5.832385, 4.065267], [8.619883, 0.004194, 4.066297], [8.709453, 2.840515, 4.065145], [4.288993, 7.327638, 14.664679], [9.570921, -0.274099, 14.938984], [9.044217, 3.734495, 14.664339], [11.366513, 2.102775, 14.664801], [4.868726, 3.152711, 14.665831], [9.279566, 1.719918, 12.680479], [2.859581, 2.92118, 12.670633], [11.018485, 4.080808, 12.609606], [4.670999, 5.236505, 12.680016], [12.765568, 6.440314, 12.679989], [11.311748, 2.048092, 10.610105], [4.931215, 3.218429, 10.609889], [4.352328, 7.274881, 10.625742], [9.563571, -0.276166, 10.594468], [8.984685, 3.780286, 10.610321], [4.636334, 5.278797, 8.539731], [1.150331, 0.558401, 8.540221], [9.2449, 1.762211, 8.540194], [2.897414, 2.917907, 8.610604], [11.056318, 4.077535, 8.549577], [9.626907, -0.328923, 6.555531], [9.047174, 3.846004, 6.554379], [2.549387, 4.89594, 6.555409], [4.871683, 3.26422, 6.555871], [4.344979, 7.272814, 6.281226], [5.216147, 1.176679, 16.88076], [11.01151, 7.060732, 17.155065], [8.198548, 1.189458, 17.153913], [8.042357, 4.068862, 17.154943], [8.130358, 6.905731, 17.155405], [6.650149, 2.597915, 19.139728], [9.571279, -0.27096, 19.210138], [6.686728, 8.462918, 19.149111], [9.600811, 5.508705, 19.139265], [6.635424, -0.252923, 19.139755], [5.796937, 2.918851, 0.010571], [5.807419, 5.819818, 0.010355], [2.900185, 0.020306, 0.026208], [11.015715, 6.978409, 21.194002], [5.786455, 0.017884, 0.010787], [7.26575, 4.400801, 2.080482], [7.280475, 7.251638, 2.080455], [4.315089, 1.49001, 2.080945], [7.229172, -1.464203, 2.071099], [4.344621, 7.269675, 2.010072], [8.699752, 5.822036, 4.33945], [5.785541, 0.092984, 4.064805], [5.873543, 2.929853, 4.065267], [5.717351, 5.809258, 4.066297], [2.904389, -0.062017, 4.065145], [7.191525, 1.522574, 14.664679], [6.668389, 5.530965, 14.938984], [3.239153, 0.831963, 14.664339], [8.463981, 7.907839, 14.664801], [10.67379, 6.055243, 14.665831], [6.377034, 7.524982, 12.680479], [8.664645, 5.823712, 12.670633], [5.213421, 1.178276, 12.609606], [7.573531, -0.568559, 12.680016], [6.960504, 3.537782, 12.679989], [5.506684, -0.85444, 10.610105], [10.736279, 6.120961, 10.609889], [7.25486, 1.469817, 10.625742], [6.661039, 5.528898, 10.594468], [3.179621, 0.877754, 10.610321], [7.538866, -0.526267, 8.539731], [6.955395, 3.460933, 8.540221], [6.342368, 7.567275, 8.540194], [8.702478, 5.820439, 8.610604], [5.251254, 1.175003, 8.549577], [6.724375, 5.476141, 6.555531], [3.24211, 0.943472, 6.554379], [5.451919, -0.909124, 6.555409], [10.676747, 6.166752, 6.555871], [7.247511, 1.46775, 6.281226]]}}, {"cell": "Σ5(100) twist boundary with one Cu", "site": "in place of one Ag, 0.3 Å from site 1, with like sites only 2.71 Å apart, 9 neighbours at 2.60–2.81 Å and the next at 3.35", "energy_from_the_grain_eV": -0.067, "k_mesh": [4, 4, 2], "energy_eV": -759415.949469363, "stress_GPa": [[1.3925, -0.0513, -0.2556], [-0.0513, 1.4308, 0.0413], [-0.2556, 0.0413, 0.7011]], "total_site_moment_bohr_magnetons": 0.0, "start_made_by": "relaxation in the learned potential PET-OMat", "start_angstrom": {"symbols": ["Ag", "Ag", "Ag", "Cu", "Ag", "Ag", "Ag", "Ag", "Ag", "Ag", "Ag", "Ag", "Ag", "Ag", "Ag", "Ag", "Ag", "Ag", "Ag", "Ag", "Ag", "Ag", "Ag", "Ag", "Ag", "Ag", "Ag", "Ag", "Ag", "Ag", "Ag", "Ag", "Ag", "Ag", "Ag", "Ag", "Ag", "Ag", "Ag", "Ag", "Ag", "Ag", "Ag", "Ag", "Ag", "Ag", "Ag", "Ag", "Ag", "Ag", "Ag", "Ag", "Ag", "Ag", "Ag", "Ag", "Ag", "Ag", "Ag", "Ag", "Ag", "Ag", "Ag", "Ag", "Ag", "Ag", "Ag", "Ag", "Ag", "Ag", "Ag", "Ag", "Ag", "Ag", "Ag", "Ag", "Ag", "Ag", "Ag", "Ag", "Ag", "Ag", "Ag", "Ag", "Ag", "Ag", "Ag", "Ag", "Ag", "Ag", "Ag", "Ag", "Ag", "Ag", "Ag", "Ag", "Ag", "Ag", "Ag", "Ag"], "cell": [[8.707596, -2.902532, 0.0], [2.902532, 8.707596, 0.0], [2.322026, 1.161013, 21.199068]], "positions": [[11.090761, 4.02095, 16.900853], [5.368026, 4.191408, 17.155263], [5.498818, 7.144778, 17.057259], [2.436591, 1.163997, 17.382295], [11.207722, 0.922338, 17.062847], [12.650128, 5.48237, 19.131075], [6.80384, 5.575454, 19.176243], [9.740696, 2.615129, 19.119603], [3.936084, 2.615402, 19.147526], [3.87055, 5.553976, 19.08409], [0.139654, 0.011702, 0.008349], [8.852197, 0.016634, 0.006177], [8.852967, 2.911309, 0.004325], [5.353216, 4.082405, 21.174286], [3.031291, 5.818803, 0.004773], [1.598755, 1.486326, 2.075646], [10.314911, 1.450614, 2.063938], [10.254025, 4.389171, 2.088276], [4.466915, 4.332366, 2.053027], [7.368456, 1.480269, 2.002963], [2.959492, 2.908835, 4.32242], [3.02884, 5.878957, 4.052801], [11.791186, 5.848686, 4.101998], [8.744019, 0.018416, 4.028927], [8.851384, 2.82966, 4.086593], [4.135479, 7.317575, 14.690624], [9.460584, -0.260681, 14.897889], [8.890078, 3.733025, 14.636087], [11.177329, 2.122725, 14.643592], [4.679031, 3.16808, 14.737376], [9.122814, 1.725205, 12.666685], [2.719208, 2.915343, 12.695318], [10.876, 4.117677, 12.626241], [4.529231, 5.245277, 12.706094], [12.609279, 6.453168, 12.728834], [11.177405, 2.062165, 10.632268], [4.787587, 3.227833, 10.627069], [4.210448, 7.2886, 10.642441], [9.422659, -0.27063, 10.611949], [8.842623, 3.79686, 10.624795], [4.496595, 5.284184, 8.542557], [1.013856, 0.565743, 8.561752], [9.122846, 1.771614, 8.563648], [2.773857, 2.943543, 8.616345], [10.926571, 4.083686, 8.553947], [9.503459, -0.322525, 6.585777], [8.897028, 3.864331, 6.586437], [2.40216, 4.911357, 6.516336], [4.771943, 3.264592, 6.543309], [4.283475, 7.267192, 6.30015], [5.202134, 1.17767, 16.908221], [11.334504, 7.000351, 17.152731], [8.320539, 1.192386, 17.107547], [8.180222, 4.076454, 17.196948], [8.38652, 6.876994, 17.115345], [6.784278, 2.583326, 19.125264], [9.735127, -0.277539, 19.193185], [6.862642, 8.462298, 19.140997], [9.778073, 5.498448, 19.137478], [6.81669, -0.270644, 19.100054], [5.933784, 2.914924, -0.024968], [5.958624, 5.817801, -0.00575], [3.053468, 0.016804, 0.015018], [11.168255, 6.969093, 21.184776], [5.932616, 0.012544, -0.005971], [7.399108, 4.382781, 2.069002], [7.415307, 7.252616, 2.06114], [4.451161, 1.491824, 2.080819], [7.366592, -1.472344, 2.059052], [4.474738, 7.280671, 2.008003], [8.763911, 5.810603, 4.322175], [5.92991, 0.076604, 4.051587], [5.982499, 2.946158, 4.10111], [5.844131, 5.819825, 4.030099], [3.050585, -0.074402, 4.083814], [7.050617, 1.528397, 14.704076], [6.594399, 5.531817, 14.916391], [3.018272, 0.842625, 14.864006], [8.245275, 7.955483, 14.654942], [10.456705, 6.079048, 14.752257], [6.203157, 7.573486, 12.709009], [8.512669, 5.846467, 12.676714], [5.036266, 1.209743, 12.659673], [7.412778, -0.560221, 12.713199], [6.796076, 3.535978, 12.698396], [5.358484, -0.830788, 10.636533], [10.594551, 6.140154, 10.62608], [7.101838, 1.472414, 10.641942], [6.515961, 5.54746, 10.614088], [3.035659, 0.895291, 10.623546], [7.396796, -0.521896, 8.541692], [6.819355, 3.468727, 8.568624], [6.220557, 7.578933, 8.55721], [8.578284, 5.848317, 8.621023], [5.120672, 1.181073, 8.546151], [6.603856, 5.480474, 6.58758], [3.09088, 0.963814, 6.580666], [5.305174, -0.894969, 6.512981], [10.575946, 6.164189, 6.542975], [7.186335, 1.464826, 6.300971]]}, "relaxed_by_dft_angstrom": {"symbols": ["Ag", "Ag", "Ag", "Cu", "Ag", "Ag", "Ag", "Ag", "Ag", "Ag", "Ag", "Ag", "Ag", "Ag", "Ag", "Ag", "Ag", "Ag", "Ag", "Ag", "Ag", "Ag", "Ag", "Ag", "Ag", "Ag", "Ag", "Ag", "Ag", "Ag", "Ag", "Ag", "Ag", "Ag", "Ag", "Ag", "Ag", "Ag", "Ag", "Ag", "Ag", "Ag", "Ag", "Ag", "Ag", "Ag", "Ag", "Ag", "Ag", "Ag", "Ag", "Ag", "Ag", "Ag", "Ag", "Ag", "Ag", "Ag", "Ag", "Ag", "Ag", "Ag", "Ag", "Ag", "Ag", "Ag", "Ag", "Ag", "Ag", "Ag", "Ag", "Ag", "Ag", "Ag", "Ag", "Ag", "Ag", "Ag", "Ag", "Ag", "Ag", "Ag", "Ag", "Ag", "Ag", "Ag", "Ag", "Ag", "Ag", "Ag", "Ag", "Ag", "Ag", "Ag", "Ag", "Ag", "Ag", "Ag", "Ag", "Ag"], "cell": [[8.707596, -2.902532, 0.0], [2.902532, 8.707596, 0.0], [2.322026, 1.161013, 21.199068]], "positions": [[11.090761, 4.02095, 16.900853], [5.368026, 4.191408, 17.155263], [5.498818, 7.144778, 17.057259], [2.436591, 1.163997, 17.382295], [11.207722, 0.922338, 17.062847], [12.650128, 5.48237, 19.131075], [6.80384, 5.575454, 19.176243], [9.740696, 2.615129, 19.119603], [3.936084, 2.615402, 19.147526], [3.87055, 5.553976, 19.08409], [0.139654, 0.011702, 0.008349], [8.852197, 0.016634, 0.006177], [8.852967, 2.911309, 0.004325], [5.353216, 4.082405, 21.174286], [3.031291, 5.818803, 0.004773], [1.598755, 1.486326, 2.075646], [10.314911, 1.450614, 2.063938], [10.254025, 4.389171, 2.088276], [4.466915, 4.332366, 2.053027], [7.368456, 1.480269, 2.002963], [2.959492, 2.908835, 4.32242], [3.02884, 5.878957, 4.052801], [11.791186, 5.848686, 4.101998], [8.744019, 0.018416, 4.028927], [8.851384, 2.82966, 4.086593], [4.135479, 7.317575, 14.690624], [9.460584, -0.260681, 14.897889], [8.890078, 3.733025, 14.636087], [11.177329, 2.122725, 14.643592], [4.679031, 3.16808, 14.737376], [9.122814, 1.725205, 12.666685], [2.719208, 2.915343, 12.695318], [10.876, 4.117677, 12.626241], [4.529231, 5.245277, 12.706094], [12.609279, 6.453168, 12.728834], [11.177405, 2.062165, 10.632268], [4.787587, 3.227833, 10.627069], [4.210448, 7.2886, 10.642441], [9.422659, -0.27063, 10.611949], [8.842623, 3.79686, 10.624795], [4.496595, 5.284184, 8.542557], [1.013856, 0.565743, 8.561752], [9.122846, 1.771614, 8.563648], [2.773857, 2.943543, 8.616345], [10.926571, 4.083686, 8.553947], [9.503459, -0.322525, 6.585777], [8.897028, 3.864331, 6.586437], [2.40216, 4.911357, 6.516336], [4.771943, 3.264592, 6.543309], [4.283475, 7.267192, 6.30015], [5.202134, 1.17767, 16.908221], [11.334504, 7.000351, 17.152731], [8.320539, 1.192386, 17.107547], [8.180222, 4.076454, 17.196948], [8.38652, 6.876994, 17.115345], [6.784278, 2.583326, 19.125264], [9.735127, -0.277539, 19.193185], [6.862642, 8.462298, 19.140997], [9.778073, 5.498448, 19.137478], [6.81669, -0.270644, 19.100054], [5.933784, 2.914924, -0.024968], [5.958624, 5.817801, -0.00575], [3.053468, 0.016804, 0.015018], [11.168255, 6.969093, 21.184776], [5.932616, 0.012544, -0.005971], [7.399108, 4.382781, 2.069002], [7.415307, 7.252616, 2.06114], [4.451161, 1.491824, 2.080819], [7.366592, -1.472344, 2.059052], [4.474738, 7.280671, 2.008003], [8.763911, 5.810603, 4.322175], [5.92991, 0.076604, 4.051587], [5.982499, 2.946158, 4.10111], [5.844131, 5.819825, 4.030099], [3.050585, -0.074402, 4.083814], [7.050617, 1.528397, 14.704076], [6.594399, 5.531817, 14.916391], [3.018272, 0.842625, 14.864006], [8.245275, 7.955483, 14.654942], [10.456705, 6.079048, 14.752257], [6.203157, 7.573486, 12.709009], [8.512669, 5.846467, 12.676714], [5.036266, 1.209743, 12.659673], [7.412778, -0.560221, 12.713199], [6.796076, 3.535978, 12.698396], [5.358484, -0.830788, 10.636533], [10.594551, 6.140154, 10.62608], [7.101838, 1.472414, 10.641942], [6.515961, 5.54746, 10.614088], [3.035659, 0.895291, 10.623546], [7.396796, -0.521896, 8.541692], [6.819355, 3.468727, 8.568624], [6.220557, 7.578933, 8.55721], [8.578284, 5.848317, 8.621023], [5.120672, 1.181073, 8.546151], [6.603856, 5.480474, 6.58758], [3.09088, 0.963814, 6.580666], [5.305174, -0.894969, 6.512981], [10.575946, 6.164189, 6.542975], [7.186335, 1.464826, 6.300971]]}}, {"cell": "Σ5(100) twist boundary with one Cu", "site": "in place of one Ag, 0.0 Å from site 4, 12 neighbours at 2.81–2.90 Å and the next at 4.06", "energy_from_the_grain_eV": -0.049, "k_mesh": [4, 4, 2], "energy_eV": -759415.9309020832, "stress_GPa": [[1.3479, -0.0256, -0.0007], [-0.0256, 1.3896, -0.0062], [-0.0007, -0.0062, 0.7089]], "total_site_moment_bohr_magnetons": 0.0, "start_made_by": "relaxation in the learned potential PET-OMat", "start_angstrom": {"symbols": ["Ag", "Ag", "Ag", "Ag", "Ag", "Ag", "Ag", "Ag", "Ag", "Ag", "Ag", "Ag", "Ag", "Ag", "Ag", "Ag", "Ag", "Ag", "Ag", "Ag", "Ag", "Ag", "Ag", "Ag", "Ag", "Ag", "Ag", "Ag", "Ag", "Ag", "Ag", "Ag", "Ag", "Ag", "Ag", "Ag", "Ag", "Ag", "Ag", "Ag", "Ag", "Ag", "Ag", "Ag", "Ag", "Ag", "Ag", "Ag", "Ag", "Ag", "Ag", "Ag", "Ag", "Ag", "Ag", "Ag", "Ag", "Ag", "Ag", "Ag", "Ag", "Ag", "Ag", "Ag", "Ag", "Ag", "Ag", "Ag", "Ag", "Ag", "Ag", "Ag", "Ag", "Ag", "Ag", "Ag", "Ag", "Ag", "Ag", "Ag", "Ag", "Ag", "Ag", "Ag", "Ag", "Ag", "Ag", "Ag", "Ag", "Ag", "Ag", "Ag", "Ag", "Cu", "Ag", "Ag", "Ag", "Ag", "Ag", "Ag"], "cell": [[8.707596, -2.902532, 0.0], [2.902532, 8.707596, 0.0], [2.322026, 1.161013, 21.199068]], "positions": [[11.024535, 4.0855, 16.879507], [5.206503, 4.167425, 17.149573], [5.297894, 7.007542, 17.149973], [2.243717, 1.180883, 17.154464], [11.032343, 1.114535, 17.154325], [12.459469, 5.51216, 19.144008], [6.667964, 5.544352, 19.215427], [9.590199, 2.667873, 19.15512], [3.797599, 2.61997, 19.145358], [3.736326, 5.562948, 19.14436], [-0.006713, 0.028046, 0.021879], [8.710649, 0.027001, 0.021939], [8.708442, 2.934191, 0.037171], [5.212377, 4.086267, 21.207918], [2.887482, 5.834422, 0.022138], [1.456231, 1.509314, 2.096723], [10.185823, 1.463039, 2.096384], [10.125327, 4.406461, 2.09996], [4.33387, 4.34974, 2.087638], [7.248206, 1.474948, 2.029132], [2.895427, 2.925221, 4.352442], [2.895867, 5.911832, 4.079807], [11.671146, 5.857187, 4.106145], [8.617057, 0.028351, 4.078288], [8.722436, 2.859471, 4.1018], [4.289633, 7.318347, 14.6519], [9.570721, -0.276324, 14.929892], [9.042823, 3.725325, 14.664789], [11.36579, 2.097291, 14.651287], [4.872686, 3.150616, 14.654139], [9.275688, 1.720759, 12.663916], [2.859705, 2.915569, 12.660236], [11.008133, 4.080847, 12.594728], [4.677185, 5.237402, 12.663214], [12.759765, 6.430189, 12.665603], [11.295876, 2.045874, 10.604564], [4.932734, 3.229417, 10.605182], [4.351589, 7.27115, 10.621199], [9.561382, -0.296004, 10.589065], [8.973998, 3.812854, 10.565709], [4.610611, 5.294544, 8.541343], [1.175985, 0.535583, 8.540406], [9.225959, 1.732046, 8.540369], [2.896494, 2.915365, 8.605571], [11.018781, 4.081801, 8.561096], [9.622538, -0.374585, 6.556634], [9.007059, 3.868098, 6.611646], [2.508807, 4.895801, 6.556562], [4.873858, 3.300423, 6.559923], [4.345231, 7.272988, 6.299428], [5.218602, 1.185744, 16.877377], [11.014871, 7.070279, 17.154562], [8.198909, 1.202674, 17.149629], [8.046016, 4.082857, 17.159539], [8.131887, 6.91787, 17.160444], [6.651041, 2.6089, 19.144953], [9.572833, -0.259572, 19.214147], [6.688198, 8.474662, 19.154523], [9.604416, 5.520133, 19.146461], [6.639087, -0.241679, 19.144665], [5.798624, 2.928163, 0.021616], [5.809652, 5.829574, 0.020792], [2.900361, 0.029832, 0.037698], [11.01846, 6.989528, 21.206029], [5.787664, 0.027826, 0.022182], [7.270716, 4.408276, 2.098539], [7.279382, 7.257925, 2.099091], [4.315748, 1.493667, 2.097362], [7.227229, -1.451393, 2.090526], [4.345357, 7.27925, 2.029421], [8.700487, 5.828767, 4.359096], [5.77252, 0.093084, 4.105096], [5.878959, 2.926438, 4.07802], [5.727292, 5.805271, 4.104256], [2.89117, -0.058296, 4.076474], [7.192515, 1.514297, 14.650962], [6.670056, 5.530787, 14.93428], [3.237493, 0.826732, 14.65556], [8.463115, 7.904772, 14.66095], [10.675796, 6.050985, 14.665169], [6.383335, 7.521841, 12.663922], [8.664406, 5.820293, 12.67248], [5.218311, 1.166851, 12.593419], [7.570113, -0.58079, 12.663597], [6.965322, 3.538758, 12.664302], [5.51793, -0.888925, 10.568129], [10.702035, 6.105185, 10.566126], [7.257332, 1.467848, 10.620151], [6.694338, 5.537653, 10.554259], [3.193221, 0.873011, 10.603885], [7.529464, -0.567146, 8.55167], [6.963063, 3.495898, 8.552211], [6.38051, 7.555297, 8.551973], [8.698639, 5.820389, 8.610583], [5.270487, 1.197801, 8.551225], [6.748897, 5.511406, 6.609393], [3.282177, 0.939045, 6.558061], [5.489931, -0.935225, 6.609228], [10.648851, 6.123225, 6.613851], [7.248042, 1.468182, 6.299732]]}, "relaxed_by_dft_angstrom": {"symbols": ["Ag", "Ag", "Ag", "Ag", "Ag", "Ag", "Ag", "Ag", "Ag", "Ag", "Ag", "Ag", "Ag", "Ag", "Ag", "Ag", "Ag", "Ag", "Ag", "Ag", "Ag", "Ag", "Ag", "Ag", "Ag", "Ag", "Ag", "Ag", "Ag", "Ag", "Ag", "Ag", "Ag", "Ag", "Ag", "Ag", "Ag", "Ag", "Ag", "Ag", "Ag", "Ag", "Ag", "Ag", "Ag", "Ag", "Ag", "Ag", "Ag", "Ag", "Ag", "Ag", "Ag", "Ag", "Ag", "Ag", "Ag", "Ag", "Ag", "Ag", "Ag", "Ag", "Ag", "Ag", "Ag", "Ag", "Ag", "Ag", "Ag", "Ag", "Ag", "Ag", "Ag", "Ag", "Ag", "Ag", "Ag", "Ag", "Ag", "Ag", "Ag", "Ag", "Ag", "Ag", "Ag", "Ag", "Ag", "Ag", "Ag", "Ag", "Ag", "Ag", "Ag", "Cu", "Ag", "Ag", "Ag", "Ag", "Ag", "Ag"], "cell": [[8.707596, -2.902532, 0.0], [2.902532, 8.707596, 0.0], [2.322026, 1.161013, 21.199068]], "positions": [[11.024535, 4.0855, 16.879507], [5.206503, 4.167425, 17.149573], [5.297894, 7.007542, 17.149973], [2.243717, 1.180883, 17.154464], [11.032343, 1.114535, 17.154325], [12.459469, 5.51216, 19.144008], [6.667964, 5.544352, 19.215427], [9.590199, 2.667873, 19.15512], [3.797599, 2.61997, 19.145358], [3.736326, 5.562948, 19.14436], [-0.006713, 0.028046, 0.021879], [8.710649, 0.027001, 0.021939], [8.708442, 2.934191, 0.037171], [5.212377, 4.086267, 21.207918], [2.887482, 5.834422, 0.022138], [1.456231, 1.509314, 2.096723], [10.185823, 1.463039, 2.096384], [10.125327, 4.406461, 2.09996], [4.33387, 4.34974, 2.087638], [7.248206, 1.474948, 2.029132], [2.895427, 2.925221, 4.352442], [2.895867, 5.911832, 4.079807], [11.671146, 5.857187, 4.106145], [8.617057, 0.028351, 4.078288], [8.722436, 2.859471, 4.1018], [4.289633, 7.318347, 14.6519], [9.570721, -0.276324, 14.929892], [9.042823, 3.725325, 14.664789], [11.36579, 2.097291, 14.651287], [4.872686, 3.150616, 14.654139], [9.275688, 1.720759, 12.663916], [2.859705, 2.915569, 12.660236], [11.008133, 4.080847, 12.594728], [4.677185, 5.237402, 12.663214], [12.759765, 6.430189, 12.665603], [11.295876, 2.045874, 10.604564], [4.932734, 3.229417, 10.605182], [4.351589, 7.27115, 10.621199], [9.561382, -0.296004, 10.589065], [8.973998, 3.812854, 10.565709], [4.610611, 5.294544, 8.541343], [1.175985, 0.535583, 8.540406], [9.225959, 1.732046, 8.540369], [2.896494, 2.915365, 8.605571], [11.018781, 4.081801, 8.561096], [9.622538, -0.374585, 6.556634], [9.007059, 3.868098, 6.611646], [2.508807, 4.895801, 6.556562], [4.873858, 3.300423, 6.559923], [4.345231, 7.272988, 6.299428], [5.218602, 1.185744, 16.877377], [11.014871, 7.070279, 17.154562], [8.198909, 1.202674, 17.149629], [8.046016, 4.082857, 17.159539], [8.131887, 6.91787, 17.160444], [6.651041, 2.6089, 19.144953], [9.572833, -0.259572, 19.214147], [6.688198, 8.474662, 19.154523], [9.604416, 5.520133, 19.146461], [6.639087, -0.241679, 19.144665], [5.798624, 2.928163, 0.021616], [5.809652, 5.829574, 0.020792], [2.900361, 0.029832, 0.037698], [11.01846, 6.989528, 21.206029], [5.787664, 0.027826, 0.022182], [7.270716, 4.408276, 2.098539], [7.279382, 7.257925, 2.099091], [4.315748, 1.493667, 2.097362], [7.227229, -1.451393, 2.090526], [4.345357, 7.27925, 2.029421], [8.700487, 5.828767, 4.359096], [5.77252, 0.093084, 4.105096], [5.878959, 2.926438, 4.07802], [5.727292, 5.805271, 4.104256], [2.89117, -0.058296, 4.076474], [7.192515, 1.514297, 14.650962], [6.670056, 5.530787, 14.93428], [3.237493, 0.826732, 14.65556], [8.463115, 7.904772, 14.66095], [10.675796, 6.050985, 14.665169], [6.383335, 7.521841, 12.663922], [8.664406, 5.820293, 12.67248], [5.218311, 1.166851, 12.593419], [7.570113, -0.58079, 12.663597], [6.965322, 3.538758, 12.664302], [5.51793, -0.888925, 10.568129], [10.702035, 6.105185, 10.566126], [7.257332, 1.467848, 10.620151], [6.694338, 5.537653, 10.554259], [3.193221, 0.873011, 10.603885], [7.529464, -0.567146, 8.55167], [6.963063, 3.495898, 8.552211], [6.38051, 7.555297, 8.551973], [8.698639, 5.820389, 8.610583], [5.270487, 1.197801, 8.551225], [6.748897, 5.511406, 6.609393], [3.282177, 0.939045, 6.558061], [5.489931, -0.935225, 6.609228], [10.648851, 6.123225, 6.613851], [7.248042, 1.468182, 6.299732]]}}, {"cell": "Σ5(100) twist boundary with one Cu", "site": "in place of one Ag, 0.0 Å from site 3, with like sites only 2.85 Å apart, 12 neighbours at 2.77–3.03 Å and the next at 4.08", "energy_from_the_grain_eV": -0.003, "k_mesh": [4, 4, 2], "energy_eV": -759415.886588289, "stress_GPa": [[1.3319, -0.0358, 0.0119], [-0.0358, 1.4165, -0.0289], [0.0119, -0.0289, 0.659]], "total_site_moment_bohr_magnetons": 0.0, "start_made_by": "relaxation in the learned potential PET-OMat", "start_angstrom": {"symbols": ["Ag", "Ag", "Ag", "Ag", "Ag", "Ag", "Ag", "Ag", "Ag", "Ag", "Ag", "Ag", "Ag", "Ag", "Ag", "Ag", "Ag", "Ag", "Ag", "Ag", "Ag", "Ag", "Ag", "Ag", "Ag", "Ag", "Ag", "Ag", "Ag", "Ag", "Ag", "Ag", "Ag", "Ag", "Ag", "Ag", "Ag", "Ag", "Ag", "Ag", "Ag", "Ag", "Cu", "Ag", "Ag", "Ag", "Ag", "Ag", "Ag", "Ag", "Ag", "Ag", "Ag", "Ag", "Ag", "Ag", "Ag", "Ag", "Ag", "Ag", "Ag", "Ag", "Ag", "Ag", "Ag", "Ag", "Ag", "Ag", "Ag", "Ag", "Ag", "Ag", "Ag", "Ag", "Ag", "Ag", "Ag", "Ag", "Ag", "Ag", "Ag", "Ag", "Ag", "Ag", "Ag", "Ag", "Ag", "Ag", "Ag", "Ag", "Ag", "Ag", "Ag", "Ag", "Ag", "Ag", "Ag", "Ag", "Ag", "Ag"], "cell": [[8.707596, -2.902532, 0.0], [2.902532, 8.707596, 0.0], [2.322026, 1.161013, 21.199068]], "positions": [[11.028261, 4.073237, 16.880028], [5.228331, 4.137571, 17.161912], [5.306178, 6.974995, 17.148559], [2.24928, 1.147808, 17.153548], [11.053718, 1.083601, 17.147229], [12.471898, 5.482093, 19.145779], [6.685127, 5.519944, 19.214113], [9.606343, 2.639424, 19.152518], [3.808835, 2.587738, 19.14473], [3.748518, 5.533386, 19.142808], [0.007545, -0.004455, 0.019982], [8.726081, -0.004637, 0.020288], [8.721867, 2.903715, 0.034696], [5.225443, 4.057511, 21.204071], [2.899477, 5.804082, 0.02114], [1.476643, 1.475657, 2.09921], [10.195819, 1.426846, 2.097155], [10.136262, 4.367467, 2.100471], [4.340682, 4.321151, 2.084171], [7.267244, 1.447494, 2.024511], [2.88901, 2.913554, 4.362595], [2.900081, 5.865958, 4.095126], [11.691953, 5.802585, 4.085017], [8.634302, -0.025516, 4.090133], [8.727507, 2.820602, 4.095219], [4.281898, 7.354346, 14.661773], [9.564618, -0.261109, 14.934912], [9.035716, 3.767981, 14.654899], [11.352763, 2.126763, 14.661346], [4.852158, 3.178088, 14.658528], [9.267307, 1.744948, 12.685386], [2.846468, 2.951038, 12.654494], [11.007185, 4.102929, 12.597568], [4.657689, 5.258426, 12.667911], [12.749929, 6.470056, 12.666611], [11.276543, 2.069128, 10.584421], [4.923679, 3.243854, 10.597967], [4.33895, 7.292421, 10.621247], [9.539846, -0.220239, 10.565435], [8.984871, 3.778716, 10.572285], [4.639962, 5.293564, 8.545642], [1.119628, 0.574901, 8.541533], [9.246199, 1.793177, 8.56484], [2.858071, 2.961888, 8.619783], [11.029976, 4.081366, 8.559609], [9.58724, -0.241284, 6.617022], [9.034974, 3.827066, 6.601766], [2.496603, 4.922404, 6.613184], [4.849389, 3.296418, 6.559344], [4.33262, 7.271353, 6.299174], [5.219967, 1.167495, 16.879939], [11.030453, 7.043379, 17.161401], [8.210282, 1.172041, 17.155267], [8.056341, 4.051875, 17.159793], [8.149087, 6.890157, 17.144475], [6.666336, 2.579888, 19.149048], [9.588002, -0.286458, 19.214344], [6.701487, 8.443159, 19.149938], [9.614289, 5.493304, 19.145183], [6.648777, -0.271164, 19.145098], [5.813476, 2.90078, 0.020439], [5.822219, 5.801193, 0.021732], [2.913709, 0.000948, 0.035969], [11.032395, 6.958077, 21.204497], [5.802804, -0.001334, 0.022469], [7.283177, 4.378649, 2.098059], [7.294804, 7.230311, 2.092852], [4.328456, 1.471366, 2.094991], [7.248503, -1.488486, 2.082887], [4.359318, 7.248877, 2.029026], [8.707743, 5.802985, 4.363248], [5.81172, 0.070873, 4.065503], [5.882551, 2.907508, 4.083008], [5.730036, 5.786172, 4.083931], [2.929697, -0.084128, 4.090907], [7.180206, 1.551968, 14.672937], [6.662343, 5.542068, 14.929781], [3.229029, 0.861325, 14.646062], [8.446274, 7.929144, 14.654882], [10.660965, 6.081716, 14.657317], [6.366977, 7.547356, 12.667675], [8.659164, 5.84565, 12.649692], [5.211156, 1.208239, 12.596845], [7.561216, -0.536141, 12.67212], [6.955161, 3.559008, 12.668319], [5.498101, -0.81701, 10.601314], [10.725387, 6.154552, 10.601742], [7.269279, 1.503815, 10.598657], [6.662184, 5.542724, 10.583709], [3.155816, 0.909191, 10.606936], [7.538829, -0.438514, 8.535605], [6.990455, 3.433435, 8.532776], [6.324621, 7.594552, 8.545909], [8.702339, 5.862975, 8.612103], [5.210997, 1.20941, 8.547439], [6.729119, 5.48626, 6.579431], [3.1851, 0.980681, 6.568151], [5.421021, -0.873306, 6.563135], [10.658067, 6.204079, 6.561405], [7.247965, 1.49136, 6.307878]]}, "relaxed_by_dft_angstrom": {"symbols": ["Ag", "Ag", "Ag", "Ag", "Ag", "Ag", "Ag", "Ag", "Ag", "Ag", "Ag", "Ag", "Ag", "Ag", "Ag", "Ag", "Ag", "Ag", "Ag", "Ag", "Ag", "Ag", "Ag", "Ag", "Ag", "Ag", "Ag", "Ag", "Ag", "Ag", "Ag", "Ag", "Ag", "Ag", "Ag", "Ag", "Ag", "Ag", "Ag", "Ag", "Ag", "Ag", "Cu", "Ag", "Ag", "Ag", "Ag", "Ag", "Ag", "Ag", "Ag", "Ag", "Ag", "Ag", "Ag", "Ag", "Ag", "Ag", "Ag", "Ag", "Ag", "Ag", "Ag", "Ag", "Ag", "Ag", "Ag", "Ag", "Ag", "Ag", "Ag", "Ag", "Ag", "Ag", "Ag", "Ag", "Ag", "Ag", "Ag", "Ag", "Ag", "Ag", "Ag", "Ag", "Ag", "Ag", "Ag", "Ag", "Ag", "Ag", "Ag", "Ag", "Ag", "Ag", "Ag", "Ag", "Ag", "Ag", "Ag", "Ag"], "cell": [[8.707596, -2.902532, 0.0], [2.902532, 8.707596, 0.0], [2.322026, 1.161013, 21.199068]], "positions": [[11.028261, 4.073237, 16.880028], [5.228331, 4.137571, 17.161912], [5.306178, 6.974995, 17.148559], [2.24928, 1.147808, 17.153548], [11.053718, 1.083601, 17.147229], [12.471898, 5.482093, 19.145779], [6.685127, 5.519944, 19.214113], [9.606343, 2.639424, 19.152518], [3.808835, 2.587738, 19.14473], [3.748518, 5.533386, 19.142808], [0.007545, -0.004455, 0.019982], [8.726081, -0.004637, 0.020288], [8.721867, 2.903715, 0.034696], [5.225443, 4.057511, 21.204071], [2.899477, 5.804082, 0.02114], [1.476643, 1.475657, 2.09921], [10.195819, 1.426846, 2.097155], [10.136262, 4.367467, 2.100471], [4.340682, 4.321151, 2.084171], [7.267244, 1.447494, 2.024511], [2.88901, 2.913554, 4.362595], [2.900081, 5.865958, 4.095126], [11.691953, 5.802585, 4.085017], [8.634302, -0.025516, 4.090133], [8.727507, 2.820602, 4.095219], [4.281898, 7.354346, 14.661773], [9.564618, -0.261109, 14.934912], [9.035716, 3.767981, 14.654899], [11.352763, 2.126763, 14.661346], [4.852158, 3.178088, 14.658528], [9.267307, 1.744948, 12.685386], [2.846468, 2.951038, 12.654494], [11.007185, 4.102929, 12.597568], [4.657689, 5.258426, 12.667911], [12.749929, 6.470056, 12.666611], [11.276543, 2.069128, 10.584421], [4.923679, 3.243854, 10.597967], [4.33895, 7.292421, 10.621247], [9.539846, -0.220239, 10.565435], [8.984871, 3.778716, 10.572285], [4.639962, 5.293564, 8.545642], [1.119628, 0.574901, 8.541533], [9.246199, 1.793177, 8.56484], [2.858071, 2.961888, 8.619783], [11.029976, 4.081366, 8.559609], [9.58724, -0.241284, 6.617022], [9.034974, 3.827066, 6.601766], [2.496603, 4.922404, 6.613184], [4.849389, 3.296418, 6.559344], [4.33262, 7.271353, 6.299174], [5.219967, 1.167495, 16.879939], [11.030453, 7.043379, 17.161401], [8.210282, 1.172041, 17.155267], [8.056341, 4.051875, 17.159793], [8.149087, 6.890157, 17.144475], [6.666336, 2.579888, 19.149048], [9.588002, -0.286458, 19.214344], [6.701487, 8.443159, 19.149938], [9.614289, 5.493304, 19.145183], [6.648777, -0.271164, 19.145098], [5.813476, 2.90078, 0.020439], [5.822219, 5.801193, 0.021732], [2.913709, 0.000948, 0.035969], [11.032395, 6.958077, 21.204497], [5.802804, -0.001334, 0.022469], [7.283177, 4.378649, 2.098059], [7.294804, 7.230311, 2.092852], [4.328456, 1.471366, 2.094991], [7.248503, -1.488486, 2.082887], [4.359318, 7.248877, 2.029026], [8.707743, 5.802985, 4.363248], [5.81172, 0.070873, 4.065503], [5.882551, 2.907508, 4.083008], [5.730036, 5.786172, 4.083931], [2.929697, -0.084128, 4.090907], [7.180206, 1.551968, 14.672937], [6.662343, 5.542068, 14.929781], [3.229029, 0.861325, 14.646062], [8.446274, 7.929144, 14.654882], [10.660965, 6.081716, 14.657317], [6.366977, 7.547356, 12.667675], [8.659164, 5.84565, 12.649692], [5.211156, 1.208239, 12.596845], [7.561216, -0.536141, 12.67212], [6.955161, 3.559008, 12.668319], [5.498101, -0.81701, 10.601314], [10.725387, 6.154552, 10.601742], [7.269279, 1.503815, 10.598657], [6.662184, 5.542724, 10.583709], [3.155816, 0.909191, 10.606936], [7.538829, -0.438514, 8.535605], [6.990455, 3.433435, 8.532776], [6.324621, 7.594552, 8.545909], [8.702339, 5.862975, 8.612103], [5.210997, 1.20941, 8.547439], [6.729119, 5.48626, 6.579431], [3.1851, 0.980681, 6.568151], [5.421021, -0.873306, 6.563135], [10.658067, 6.204079, 6.561405], [7.247965, 1.49136, 6.307878]]}}, {"cell": "Σ5(100) twist boundary with one Cu", "site": "interstitial, 10 neighbours at 2.49–3.37 Å and the next at 4.04", "energy_from_the_grain_eV": 0.057, "k_mesh": [4, 4, 2], "energy_eV": -767019.7647838813, "stress_GPa": [[0.2657, -0.0129, -0.0879], [-0.0129, 0.2884, -0.3245], [-0.0879, -0.3245, -0.0283]], "total_site_moment_bohr_magnetons": 0.0, "start_made_by": "relaxation in the learned potential PET-OMat", "start_angstrom": {"symbols": ["Ag", "Ag", "Ag", "Ag", "Ag", "Ag", "Ag", "Ag", "Ag", "Ag", "Ag", "Ag", "Ag", "Ag", "Ag", "Ag", "Ag", "Ag", "Ag", "Ag", "Ag", "Ag", "Ag", "Ag", "Ag", "Ag", "Ag", "Ag", "Ag", "Ag", "Ag", "Ag", "Ag", "Ag", "Ag", "Ag", "Ag", "Ag", "Ag", "Ag", "Ag", "Ag", "Ag", "Ag", "Ag", "Ag", "Ag", "Ag", "Ag", "Ag", "Ag", "Ag", "Ag", "Ag", "Ag", "Ag", "Ag", "Ag", "Ag", "Ag", "Ag", "Ag", "Ag", "Ag", "Ag", "Ag", "Ag", "Ag", "Ag", "Ag", "Ag", "Ag", "Ag", "Ag", "Ag", "Ag", "Ag", "Ag", "Ag", "Ag", "Ag", "Ag", "Ag", "Ag", "Ag", "Ag", "Ag", "Ag", "Ag", "Ag", "Ag", "Ag", "Ag", "Ag", "Ag", "Ag", "Ag", "Ag", "Ag", "Ag", "Cu"], "cell": [[8.707596, -2.902532, 0.0], [2.902532, 8.707596, 0.0], [2.322026, 1.161013, 21.199068]], "positions": [[11.093357, 4.170921, 16.9713], [5.282958, 4.367488, 17.097368], [5.429394, 7.252701, 17.107584], [2.467852, 1.528218, 17.241164], [11.123353, 1.377302, 17.221823], [12.544908, 5.755782, 19.085481], [6.742482, 5.762628, 19.202367], [9.669222, 2.892431, 19.190928], [3.922802, 2.87795, 19.20184], [3.860132, 5.79397, 19.162076], [0.068373, 0.249466, 0.004844], [8.79406, 0.24827, 0.026084], [8.804621, 3.158434, 0.029845], [5.320916, 4.31493, 21.225374], [2.969516, 6.060454, 0.012479], [1.530744, 1.7099, 2.070925], [10.278376, 1.670228, 2.065564], [10.227542, 4.618805, 2.094873], [4.418665, 4.56243, 2.10907], [7.311187, 1.681491, 2.025914], [2.957107, 3.037259, 4.293596], [2.940397, 6.067084, 4.110505], [11.786055, 6.073212, 4.135487], [8.719733, 0.258686, 4.049062], [8.790935, 3.053185, 4.012682], [4.388369, 6.70538, 14.616033], [9.476457, -0.283347, 14.897256], [8.945017, 3.302598, 14.770284], [11.281562, 1.791597, 14.557516], [4.868525, 3.056402, 14.685349], [9.174735, 1.494697, 12.621979], [2.772816, 2.657062, 12.623797], [10.907846, 3.883531, 12.678342], [4.60034, 4.938297, 12.544967], [12.623428, 6.167204, 12.882844], [11.212727, 1.835042, 10.600682], [4.846882, 2.982738, 10.542377], [4.239735, 7.075003, 10.639781], [9.465658, -0.53025, 10.61391], [8.915697, 3.572934, 10.580206], [4.545499, 5.080082, 8.514416], [1.054255, 0.363976, 8.545958], [9.181346, 1.534992, 8.528776], [2.784629, 2.730223, 8.595157], [10.980603, 3.872982, 8.558489], [9.545476, -0.561337, 6.488337], [8.95693, 3.655987, 6.609811], [2.466637, 4.750275, 6.502772], [4.778395, 3.025791, 6.57223], [4.316822, 7.157362, 6.327008], [5.326495, 1.353205, 16.961763], [10.99757, 7.370856, 17.165888], [8.298489, 1.504984, 17.091602], [8.194993, 4.372824, 17.17589], [8.213138, 7.170715, 17.207935], [6.757207, 2.858826, 19.132756], [9.63627, -0.018144, 19.214231], [6.773485, 8.690748, 19.193308], [9.691958, 5.762203, 19.184716], [6.729194, 0.017599, 19.185556], [5.882945, 3.153551, 0.02356], [5.884968, 6.046686, 0.028309], [2.991277, 0.25773, 0.055471], [11.115982, 7.206197, 21.20312], [5.875218, 0.252878, 0.031942], [7.340783, 4.60827, 2.071973], [7.375266, 7.465644, 2.066161], [4.42665, 1.719004, 2.104707], [7.319292, -1.248529, 2.098561], [4.400489, 7.483325, 2.023449], [8.762693, 5.93706, 4.290359], [5.844746, 0.257513, 4.10768], [5.98182, 3.170786, 4.146686], [5.819478, 6.065248, 4.055994], [2.984806, 0.15208, 4.006293], [7.049602, 1.228251, 14.65648], [6.811116, 5.29446, 14.855138], [3.22845, 0.739757, 14.6982], [8.248743, 7.745864, 14.573549], [10.168209, 5.819527, 14.861695], [6.271391, 7.340913, 12.617681], [8.570535, 5.588908, 12.604374], [5.128453, 1.013532, 12.570649], [7.469528, -0.822649, 12.690876], [6.913825, 3.292703, 12.650474], [5.428431, -1.051964, 10.597122], [10.659608, 5.902495, 10.627017], [7.184532, 1.243669, 10.593981], [6.578352, 5.319425, 10.554902], [3.066948, 0.657889, 10.598064], [7.465418, -0.737051, 8.508408], [6.875289, 3.268452, 8.536862], [6.266563, 7.352159, 8.533521], [8.616466, 5.650587, 8.593208], [5.177518, 0.955147, 8.545393], [6.639058, 5.248039, 6.501741], [3.147913, 0.749901, 6.605514], [5.366886, -1.05889, 6.498553], [10.588324, 5.926698, 6.558588], [7.222822, 1.35311, 6.32321], [12.553274, 5.966096, 15.721791]]}, "relaxed_by_dft_angstrom": {"symbols": ["Ag", "Ag", "Ag", "Ag", "Ag", "Ag", "Ag", "Ag", "Ag", "Ag", "Ag", "Ag", "Ag", "Ag", "Ag", "Ag", "Ag", "Ag", "Ag", "Ag", "Ag", "Ag", "Ag", "Ag", "Ag", "Ag", "Ag", "Ag", "Ag", "Ag", "Ag", "Ag", "Ag", "Ag", "Ag", "Ag", "Ag", "Ag", "Ag", "Ag", "Ag", "Ag", "Ag", "Ag", "Ag", "Ag", "Ag", "Ag", "Ag", "Ag", "Ag", "Ag", "Ag", "Ag", "Ag", "Ag", "Ag", "Ag", "Ag", "Ag", "Ag", "Ag", "Ag", "Ag", "Ag", "Ag", "Ag", "Ag", "Ag", "Ag", "Ag", "Ag", "Ag", "Ag", "Ag", "Ag", "Ag", "Ag", "Ag", "Ag", "Ag", "Ag", "Ag", "Ag", "Ag", "Ag", "Ag", "Ag", "Ag", "Ag", "Ag", "Ag", "Ag", "Ag", "Ag", "Ag", "Ag", "Ag", "Ag", "Ag", "Cu"], "cell": [[8.707596, -2.902532, 0.0], [2.902532, 8.707596, 0.0], [2.322026, 1.161013, 21.199068]], "positions": [[11.093357, 4.170921, 16.9713], [5.282958, 4.367488, 17.097368], [5.429394, 7.252701, 17.107584], [2.467852, 1.528218, 17.241164], [11.123353, 1.377302, 17.221823], [12.544908, 5.755782, 19.085481], [6.742482, 5.762628, 19.202367], [9.669222, 2.892431, 19.190928], [3.922802, 2.87795, 19.20184], [3.860132, 5.79397, 19.162076], [0.068373, 0.249466, 0.004844], [8.79406, 0.24827, 0.026084], [8.804621, 3.158434, 0.029845], [5.320916, 4.31493, 21.225374], [2.969516, 6.060454, 0.012479], [1.530744, 1.7099, 2.070925], [10.278376, 1.670228, 2.065564], [10.227542, 4.618805, 2.094873], [4.418665, 4.56243, 2.10907], [7.311187, 1.681491, 2.025914], [2.957107, 3.037259, 4.293596], [2.940397, 6.067084, 4.110505], [11.786055, 6.073212, 4.135487], [8.719733, 0.258686, 4.049062], [8.790935, 3.053185, 4.012682], [4.388369, 6.70538, 14.616033], [9.476457, -0.283347, 14.897256], [8.945017, 3.302598, 14.770284], [11.281562, 1.791597, 14.557516], [4.868525, 3.056402, 14.685349], [9.174735, 1.494697, 12.621979], [2.772816, 2.657062, 12.623797], [10.907846, 3.883531, 12.678342], [4.60034, 4.938297, 12.544967], [12.623428, 6.167204, 12.882844], [11.212727, 1.835042, 10.600682], [4.846882, 2.982738, 10.542377], [4.239735, 7.075003, 10.639781], [9.465658, -0.53025, 10.61391], [8.915697, 3.572934, 10.580206], [4.545499, 5.080082, 8.514416], [1.054255, 0.363976, 8.545958], [9.181346, 1.534992, 8.528776], [2.784629, 2.730223, 8.595157], [10.980603, 3.872982, 8.558489], [9.545476, -0.561337, 6.488337], [8.95693, 3.655987, 6.609811], [2.466637, 4.750275, 6.502772], [4.778395, 3.025791, 6.57223], [4.316822, 7.157362, 6.327008], [5.326495, 1.353205, 16.961763], [10.99757, 7.370856, 17.165888], [8.298489, 1.504984, 17.091602], [8.194993, 4.372824, 17.17589], [8.213138, 7.170715, 17.207935], [6.757207, 2.858826, 19.132756], [9.63627, -0.018144, 19.214231], [6.773485, 8.690748, 19.193308], [9.691958, 5.762203, 19.184716], [6.729194, 0.017599, 19.185556], [5.882945, 3.153551, 0.02356], [5.884968, 6.046686, 0.028309], [2.991277, 0.25773, 0.055471], [11.115982, 7.206197, 21.20312], [5.875218, 0.252878, 0.031942], [7.340783, 4.60827, 2.071973], [7.375266, 7.465644, 2.066161], [4.42665, 1.719004, 2.104707], [7.319292, -1.248529, 2.098561], [4.400489, 7.483325, 2.023449], [8.762693, 5.93706, 4.290359], [5.844746, 0.257513, 4.10768], [5.98182, 3.170786, 4.146686], [5.819478, 6.065248, 4.055994], [2.984806, 0.15208, 4.006293], [7.049602, 1.228251, 14.65648], [6.811116, 5.29446, 14.855138], [3.22845, 0.739757, 14.6982], [8.248743, 7.745864, 14.573549], [10.168209, 5.819527, 14.861695], [6.271391, 7.340913, 12.617681], [8.570535, 5.588908, 12.604374], [5.128453, 1.013532, 12.570649], [7.469528, -0.822649, 12.690876], [6.913825, 3.292703, 12.650474], [5.428431, -1.051964, 10.597122], [10.659608, 5.902495, 10.627017], [7.184532, 1.243669, 10.593981], [6.578352, 5.319425, 10.554902], [3.066948, 0.657889, 10.598064], [7.465418, -0.737051, 8.508408], [6.875289, 3.268452, 8.536862], [6.266563, 7.352159, 8.533521], [8.616466, 5.650587, 8.593208], [5.177518, 0.955147, 8.545393], [6.639058, 5.248039, 6.501741], [3.147913, 0.749901, 6.605514], [5.366886, -1.05889, 6.498553], [10.588324, 5.926698, 6.558588], [7.222822, 1.35311, 6.32321], [12.553274, 5.966096, 15.721791]]}}], "run_times": ["r²SCAN equation of state in the DFT code (1 atoms): 14 s on 16 vCPUs (Intel Xeon).", "vibrations with the learned potential PET-OMat (108 atoms): 63 s on 16 vCPUs (Intel Xeon).", "search for sites, and vibrations, with the learned potential PET-OMat, 4 runs (88 to 108 atoms): 102 to 272 s each on 16 vCPUs (AMD EPYC).", "r²SCAN relaxation, 16 runs (88 to 108 atoms): 119 to 454 s each on 16 vCPUs (AMD EPYC, Intel Xeon).", "search for the boundary's structure with the learned potential PET-OMat, 3 runs (88 to 100 atoms): 48 to 56 s each on 16 vCPUs (Intel Xeon)."]}